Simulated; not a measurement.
{"series": "Added H atoms in amorphous In–Ga–Zn oxides with In:Zn = 3:1", "what_changes": "Ga's share of the cations, and the rate of cooling where the members' names differ in it", "about": "These values are gathered from the members' own records, and the series may have further members that aren't given here. A pair of members is compared in the methods that have both. The methods disagree on it if two put it in opposite orders, each by more than any stated margin, and it's otherwise too close to tell if one is within that margin. Signs are counted likewise. A percentage is null where the mean size is within the margin. Agreement between methods doesn't show that they're right.", "quantities": [{"quantity": "the share of sites that aren't at charge +1 with the Fermi level at the conduction edge, before any hop, in %", "methods_and_checks": ["Plane-wave PAW DFT, in periodic amorphous cells of about 72 metal atoms that a learned potential quenched and r²SCAN relaxed. r²SCAN found the structures, and the hybrids are single points there. DD-PBE0 has 1/ε∞ of exact exchange, and HISS is a double range-separated hybrid. \"HSE06, relaxed\" is no single point, but has each structure converged again in HSE06. At each charge DFT relaxed starting structures about the site, and for a full shell that stayed there a learned potential proposed more. The lowest form at the site was taken, which needn't be the lowest in the cell. Where hops were searched, it then settled, step by step, into any lower minimum that it reaches with its electrons kept, either over less than 0.2 eV or, if that minimum is no hop away, by a way no higher than its lowest hop. Values are for the settled form unless they say otherwise. H was searched throughout one sphere, of radius 3.5 Å about an O, so its forms lie at different places. At +1 it's a hydroxyl. At −1 it was searched as H⁻ on metal, and separately as a hydroxyl beside two electrons that metals trap within 4.2 Å of the H, and a level takes the lower of those in each method unless it says otherwise. That second search mostly began by drawing two metals together as the O between them made way. It had no learned potential, hops or settling, so how fast its form arises is unknown, and charge 0 wasn't started from it. A formation energy has the Fermi level at the conduction edge, counts O from ½O₂ and H from ½H₂ at rest, and has Kumagai and Oba's correction for a charge's images. A level (q/q′) is the Fermi level at which those charges tie. Levels are counted from the same method's conduction edge in the perfect cell, with its atoms at rest, so a negative one is in the gap and a positive one in the band. A site that traps nothing in r²SCAN counts as a donor in the hybrids too, in which no search was made. From each method's conduction edge, 29 levels lay on average 0.57 eV higher in r²SCAN than in the RPA with G₀W₀'s edge, and 0.40 higher in HSE06 (19 and 14% of G₀W₀'s gap). DD-PBE0's and HISS's differed from the RPA's by 2 and 5% of it (root mean squares), though their gaps are 17% wider. In a larger sample r²SCAN's offset from the RPA was about 60% greater in Ga₂O₃ than in In-rich films, and HSE06's 35% (from seven and eight levels), so both probably understate a fall in levels with Ga. Shallow forms may ionise in a larger cell, and are commonest in films with little Ga. We found no measured thermodynamic level or formation energy of this defect in an amorphous film, so those and their trends with composition are unchecked. r²SCAN and HSE06 make H a shallow donor in crystalline ZnO, In₂O₃ and β-Ga₂O₃, as H or muonium is observed to be, while DD-PBE0 and HISS put its (+1/−1) level 0.3 eV under β-Ga₂O₃'s conduction edge. In dense amorphous InGaZnO₄ each method makes the lowest H⁺ stabler than the lowest H⁻ up to the conduction edge, in all eight cells, and in HSE06 no neutral atom was stable at any of 58 sites, as measured carriers and muons imply. A hydroxyl beside two trapped electrons, which was searched after that check, is stabler than the cell's lowest H⁺ at the edge in one of them in DD-PBE0 and HISS, and in none in r²SCAN or HSE06. With no bar set, H⁻'s filled level there (at the 50 or so sites where it stood out from the valence band) was on average 27% shallower in HSE06 than a measured state that grows with H but may be OH's, and 3 to 6% deeper in HISS and DD-PBE0. Five of hydrogen's harmonic wavenumbers in crystalline ZnO and In₂O₃ were 5.3% from measured ones in r²SCAN (root mean square, with the stretches' anharmonicity taken out), which just misses our bar of 5%. HSE06's gap of amorphous InGaZnO₄ is 21% under measured ones, and DD-PBE0's and HISS's are 8 to 9% over."], "members": [{"member": "In:Ga:Zn = 3:1:1, cooled at 10 K/ps", "note": "Of 32 sites.", "r²SCAN": 0.0, "HSE06": 0.0, "DD-PBE0": 0.0, "HISS": 0.0}, {"member": "In:Ga:Zn = 3:2:1, cooled at 10 K/ps", "note": "Of 32 sites.", "r²SCAN": 0.0, "HSE06": 0.0, "DD-PBE0": 6.0, "HISS": 3.0}], "agreement": {"margin": 12.0, "all methods": {"on_each_member's_sign": {"agree": 0, "disagree": 0, "too_close_to_tell": 2}, "on_each_pair's_order": {"agree": 0, "disagree": 0, "too_close_to_tell": 1}}, "HSE06 against r²SCAN": {"on_each_member's_sign": {"agree": 0, "disagree": 0, "too_close_to_tell": 2}, "on_each_pair's_order": {"agree": 0, "disagree": 0, "too_close_to_tell": 1}, "mean_difference": 0.0, "mean_absolute_difference_as_percent_of_the_mean_size": null, "mean_absolute_difference_in_changes_between_members_as_percent_of_their_mean_size": null}, "DD-PBE0 against r²SCAN": {"on_each_member's_sign": {"agree": 0, "disagree": 0, "too_close_to_tell": 2}, "on_each_pair's_order": {"agree": 0, "disagree": 0, "too_close_to_tell": 1}, "mean_difference": 3.0, "mean_absolute_difference_as_percent_of_the_mean_size": null, "mean_absolute_difference_in_changes_between_members_as_percent_of_their_mean_size": null}, "HISS against r²SCAN": {"on_each_member's_sign": {"agree": 0, "disagree": 0, "too_close_to_tell": 2}, "on_each_pair's_order": {"agree": 0, "disagree": 0, "too_close_to_tell": 1}, "mean_difference": 1.5, "mean_absolute_difference_as_percent_of_the_mean_size": null, "mean_absolute_difference_in_changes_between_members_as_percent_of_their_mean_size": null}}}, {"quantity": "the mean over sites of the level (+1/−1) from the conduction edge, in eV", "methods_and_checks": ["Plane-wave PAW DFT, in periodic amorphous cells of about 72 metal atoms that a learned potential quenched and r²SCAN relaxed. r²SCAN found the structures, and the hybrids are single points there. DD-PBE0 has 1/ε∞ of exact exchange, and HISS is a double range-separated hybrid. \"HSE06, relaxed\" is no single point, but has each structure converged again in HSE06. At each charge DFT relaxed starting structures about the site, and for a full shell that stayed there a learned potential proposed more. The lowest form at the site was taken, which needn't be the lowest in the cell. Where hops were searched, it then settled, step by step, into any lower minimum that it reaches with its electrons kept, either over less than 0.2 eV or, if that minimum is no hop away, by a way no higher than its lowest hop. Values are for the settled form unless they say otherwise. H was searched throughout one sphere, of radius 3.5 Å about an O, so its forms lie at different places. At +1 it's a hydroxyl. At −1 it was searched as H⁻ on metal, and separately as a hydroxyl beside two electrons that metals trap within 4.2 Å of the H, and a level takes the lower of those in each method unless it says otherwise. That second search mostly began by drawing two metals together as the O between them made way. It had no learned potential, hops or settling, so how fast its form arises is unknown, and charge 0 wasn't started from it. A formation energy has the Fermi level at the conduction edge, counts O from ½O₂ and H from ½H₂ at rest, and has Kumagai and Oba's correction for a charge's images. A level (q/q′) is the Fermi level at which those charges tie. Levels are counted from the same method's conduction edge in the perfect cell, with its atoms at rest, so a negative one is in the gap and a positive one in the band. A site that has no such form, as one that traps nothing, has no value. Two sites of a cell that give the same values, as where they lead to one form, count once. The methods share their sites, so they can agree on a difference that is only the sites' scatter, and the margin is only about one standard error of a difference. From each method's conduction edge, 29 levels lay on average 0.57 eV higher in r²SCAN than in the RPA with G₀W₀'s edge, and 0.40 higher in HSE06 (19 and 14% of G₀W₀'s gap). DD-PBE0's and HISS's differed from the RPA's by 2 and 5% of it (root mean squares), though their gaps are 17% wider. In a larger sample r²SCAN's offset from the RPA was about 60% greater in Ga₂O₃ than in In-rich films, and HSE06's 35% (from seven and eight levels), so both probably understate a fall in levels with Ga. Shallow forms may ionise in a larger cell, and are commonest in films with little Ga. We found no measured thermodynamic level or formation energy of this defect in an amorphous film, so those and their trends with composition are unchecked. r²SCAN and HSE06 make H a shallow donor in crystalline ZnO, In₂O₃ and β-Ga₂O₃, as H or muonium is observed to be, while DD-PBE0 and HISS put its (+1/−1) level 0.3 eV under β-Ga₂O₃'s conduction edge. In dense amorphous InGaZnO₄ each method makes the lowest H⁺ stabler than the lowest H⁻ up to the conduction edge, in all eight cells, and in HSE06 no neutral atom was stable at any of 58 sites, as measured carriers and muons imply. A hydroxyl beside two trapped electrons, which was searched after that check, is stabler than the cell's lowest H⁺ at the edge in one of them in DD-PBE0 and HISS, and in none in r²SCAN or HSE06. With no bar set, H⁻'s filled level there (at the 50 or so sites where it stood out from the valence band) was on average 27% shallower in HSE06 than a measured state that grows with H but may be OH's, and 3 to 6% deeper in HISS and DD-PBE0. Five of hydrogen's harmonic wavenumbers in crystalline ZnO and In₂O₃ were 5.3% from measured ones in r²SCAN (root mean square, with the stretches' anharmonicity taken out), which just misses our bar of 5%. HSE06's gap of amorphous InGaZnO₄ is 21% under measured ones, and DD-PBE0's and HISS's are 8 to 9% over."], "members": [{"member": "In:Ga:Zn = 3:1:1, cooled at 10 K/ps", "note": "Over 32 of 32 sites, with a standard error of about 0.04. At 18 of those 32 sites it rests on a form that is shallow in r²SCAN, with a filled level over the conduction edge or within 0.3 eV of it, and half or more of such forms ionised in a larger cell.", "r²SCAN": 1.05, "HSE06": 0.9, "DD-PBE0": 0.57, "HISS": 0.62, "HSE06, relaxed": 0.86}, {"member": "In:Ga:Zn = 3:2:1, cooled at 10 K/ps", "note": "Over 31 of 32 sites, with a standard error of about 0.04. At 15 of those 31 sites it rests on a form that is shallow in r²SCAN, with a filled level over the conduction edge or within 0.3 eV of it, and half or more of such forms ionised in a larger cell.", "r²SCAN": 0.88, "HSE06": 0.7, "DD-PBE0": 0.35, "HISS": 0.4, "HSE06, relaxed": 0.65}], "agreement": {"margin": 0.05, "all methods": {"on_each_member's_sign": {"agree": 2, "disagree": 0}, "on_each_pair's_order": {"agree": 1, "disagree": 0}}, "HSE06 against r²SCAN": {"on_each_member's_sign": {"agree": 2, "disagree": 0}, "on_each_pair's_order": {"agree": 1, "disagree": 0}, "mean_difference": -0.165, "mean_absolute_difference_as_percent_of_the_mean_size": 17.1, "mean_absolute_difference_in_changes_between_members_as_percent_of_their_mean_size": 17.6}, "DD-PBE0 against r²SCAN": {"on_each_member's_sign": {"agree": 2, "disagree": 0}, "on_each_pair's_order": {"agree": 1, "disagree": 0}, "mean_difference": -0.505, "mean_absolute_difference_as_percent_of_the_mean_size": 52.3, "mean_absolute_difference_in_changes_between_members_as_percent_of_their_mean_size": 29.4}, "HISS against r²SCAN": {"on_each_member's_sign": {"agree": 2, "disagree": 0}, "on_each_pair's_order": {"agree": 1, "disagree": 0}, "mean_difference": -0.455, "mean_absolute_difference_as_percent_of_the_mean_size": 47.2, "mean_absolute_difference_in_changes_between_members_as_percent_of_their_mean_size": 29.4}, "HSE06, relaxed against r²SCAN": {"on_each_member's_sign": {"agree": 2, "disagree": 0}, "on_each_pair's_order": {"agree": 1, "disagree": 0}, "mean_difference": -0.21, "mean_absolute_difference_as_percent_of_the_mean_size": 21.8, "mean_absolute_difference_in_changes_between_members_as_percent_of_their_mean_size": 23.5}}}, {"quantity": "the mean over sites of the level (+1/−1) from the conduction edge once each charge has made the most downhill of its lowest few hops, if any, in eV", "methods_and_checks": ["Plane-wave PAW DFT, in periodic amorphous cells of about 72 metal atoms that a learned potential quenched and r²SCAN relaxed. r²SCAN found the structures, and the hybrids are single points there. DD-PBE0 has 1/ε∞ of exact exchange, and HISS is a double range-separated hybrid. \"HSE06, relaxed\" is no single point, but has each structure converged again in HSE06. At each charge DFT relaxed starting structures about the site, and for a full shell that stayed there a learned potential proposed more. The lowest form at the site was taken, which needn't be the lowest in the cell. Where hops were searched, it then settled, step by step, into any lower minimum that it reaches with its electrons kept, either over less than 0.2 eV or, if that minimum is no hop away, by a way no higher than its lowest hop. Values are for the settled form unless they say otherwise. H was searched throughout one sphere, of radius 3.5 Å about an O, so its forms lie at different places. At +1 it's a hydroxyl. At −1 it was searched as H⁻ on metal, and separately as a hydroxyl beside two electrons that metals trap within 4.2 Å of the H, and a level takes the lower of those in each method unless it says otherwise. That second search mostly began by drawing two metals together as the O between them made way. It had no learned potential, hops or settling, so how fast its form arises is unknown, and charge 0 wasn't started from it. A formation energy has the Fermi level at the conduction edge, counts O from ½O₂ and H from ½H₂ at rest, and has Kumagai and Oba's correction for a charge's images. A level (q/q′) is the Fermi level at which those charges tie. Levels are counted from the same method's conduction edge in the perfect cell, with its atoms at rest, so a negative one is in the gap and a positive one in the band. A site that has no such form, as one that traps nothing, has no value. Two sites of a cell that give the same values, as where they lead to one form, count once. The methods share their sites, so they can agree on a difference that is only the sites' scatter, and the margin is only about one standard error of a difference. From each method's conduction edge, 29 levels lay on average 0.57 eV higher in r²SCAN than in the RPA with G₀W₀'s edge, and 0.40 higher in HSE06 (19 and 14% of G₀W₀'s gap). DD-PBE0's and HISS's differed from the RPA's by 2 and 5% of it (root mean squares), though their gaps are 17% wider. In a larger sample r²SCAN's offset from the RPA was about 60% greater in Ga₂O₃ than in In-rich films, and HSE06's 35% (from seven and eight levels), so both probably understate a fall in levels with Ga. Shallow forms may ionise in a larger cell, and are commonest in films with little Ga. We found no measured thermodynamic level or formation energy of this defect in an amorphous film, so those and their trends with composition are unchecked. r²SCAN and HSE06 make H a shallow donor in crystalline ZnO, In₂O₃ and β-Ga₂O₃, as H or muonium is observed to be, while DD-PBE0 and HISS put its (+1/−1) level 0.3 eV under β-Ga₂O₃'s conduction edge. In dense amorphous InGaZnO₄ each method makes the lowest H⁺ stabler than the lowest H⁻ up to the conduction edge, in all eight cells, and in HSE06 no neutral atom was stable at any of 58 sites, as measured carriers and muons imply. A hydroxyl beside two trapped electrons, which was searched after that check, is stabler than the cell's lowest H⁺ at the edge in one of them in DD-PBE0 and HISS, and in none in r²SCAN or HSE06. With no bar set, H⁻'s filled level there (at the 50 or so sites where it stood out from the valence band) was on average 27% shallower in HSE06 than a measured state that grows with H but may be OH's, and 3 to 6% deeper in HISS and DD-PBE0. Five of hydrogen's harmonic wavenumbers in crystalline ZnO and In₂O₃ were 5.3% from measured ones in r²SCAN (root mean square, with the stretches' anharmonicity taken out), which just misses our bar of 5%. HSE06's gap of amorphous InGaZnO₄ is 21% under measured ones, and DD-PBE0's and HISS's are 8 to 9% over."], "members": [{"member": "In:Ga:Zn = 3:1:1, cooled at 10 K/ps", "note": "Over 32 of 32 sites, with a standard error of about 0.04. At 18 of those 32 sites it rests on a form that is shallow in r²SCAN, with a filled level over the conduction edge or within 0.3 eV of it, and half or more of such forms ionised in a larger cell.", "r²SCAN": 1.06, "HSE06": 0.91, "DD-PBE0": 0.58, "HISS": 0.62, "HSE06, relaxed": 0.86}, {"member": "In:Ga:Zn = 3:2:1, cooled at 10 K/ps", "note": "Over 31 of 32 sites, with a standard error of about 0.03. At 15 of those 31 sites it rests on a form that is shallow in r²SCAN, with a filled level over the conduction edge or within 0.3 eV of it, and half or more of such forms ionised in a larger cell.", "r²SCAN": 0.89, "HSE06": 0.72, "DD-PBE0": 0.36, "HISS": 0.42, "HSE06, relaxed": 0.67}], "agreement": {"margin": 0.05, "all methods": {"on_each_member's_sign": {"agree": 2, "disagree": 0}, "on_each_pair's_order": {"agree": 1, "disagree": 0}}, "HSE06 against r²SCAN": {"on_each_member's_sign": {"agree": 2, "disagree": 0}, "on_each_pair's_order": {"agree": 1, "disagree": 0}, "mean_difference": -0.16, "mean_absolute_difference_as_percent_of_the_mean_size": 16.4, "mean_absolute_difference_in_changes_between_members_as_percent_of_their_mean_size": 11.8}, "DD-PBE0 against r²SCAN": {"on_each_member's_sign": {"agree": 2, "disagree": 0}, "on_each_pair's_order": {"agree": 1, "disagree": 0}, "mean_difference": -0.505, "mean_absolute_difference_as_percent_of_the_mean_size": 51.8, "mean_absolute_difference_in_changes_between_members_as_percent_of_their_mean_size": 29.4}, "HISS against r²SCAN": {"on_each_member's_sign": {"agree": 2, "disagree": 0}, "on_each_pair's_order": {"agree": 1, "disagree": 0}, "mean_difference": -0.455, "mean_absolute_difference_as_percent_of_the_mean_size": 46.7, "mean_absolute_difference_in_changes_between_members_as_percent_of_their_mean_size": 17.6}, "HSE06, relaxed against r²SCAN": {"on_each_member's_sign": {"agree": 2, "disagree": 0}, "on_each_pair's_order": {"agree": 1, "disagree": 0}, "mean_difference": -0.21, "mean_absolute_difference_as_percent_of_the_mean_size": 21.5, "mean_absolute_difference_in_changes_between_members_as_percent_of_their_mean_size": 11.8}}}, {"quantity": "the mean over sites of the formation energy at charge +1, in eV", "methods_and_checks": ["Plane-wave PAW DFT, in periodic amorphous cells of about 72 metal atoms that a learned potential quenched and r²SCAN relaxed. r²SCAN found the structures, and the hybrids are single points there. DD-PBE0 has 1/ε∞ of exact exchange, and HISS is a double range-separated hybrid. \"HSE06, relaxed\" is no single point, but has each structure converged again in HSE06. At each charge DFT relaxed starting structures about the site, and for a full shell that stayed there a learned potential proposed more. The lowest form at the site was taken, which needn't be the lowest in the cell. Where hops were searched, it then settled, step by step, into any lower minimum that it reaches with its electrons kept, either over less than 0.2 eV or, if that minimum is no hop away, by a way no higher than its lowest hop. Values are for the settled form unless they say otherwise. H was searched throughout one sphere, of radius 3.5 Å about an O, so its forms lie at different places. At +1 it's a hydroxyl. At −1 it was searched as H⁻ on metal, and separately as a hydroxyl beside two electrons that metals trap within 4.2 Å of the H, and a level takes the lower of those in each method unless it says otherwise. That second search mostly began by drawing two metals together as the O between them made way. It had no learned potential, hops or settling, so how fast its form arises is unknown, and charge 0 wasn't started from it. A formation energy has the Fermi level at the conduction edge, counts O from ½O₂ and H from ½H₂ at rest, and has Kumagai and Oba's correction for a charge's images. A level (q/q′) is the Fermi level at which those charges tie. Levels are counted from the same method's conduction edge in the perfect cell, with its atoms at rest, so a negative one is in the gap and a positive one in the band. A site that has no such form, as one that traps nothing, has no value. Two sites of a cell that give the same values, as where they lead to one form, count once. The methods share their sites, so they can agree on a difference that is only the sites' scatter, and the margin is only about one standard error of a difference. From each method's conduction edge, 29 levels lay on average 0.57 eV higher in r²SCAN than in the RPA with G₀W₀'s edge, and 0.40 higher in HSE06 (19 and 14% of G₀W₀'s gap). DD-PBE0's and HISS's differed from the RPA's by 2 and 5% of it (root mean squares), though their gaps are 17% wider. In a larger sample r²SCAN's offset from the RPA was about 60% greater in Ga₂O₃ than in In-rich films, and HSE06's 35% (from seven and eight levels), so both probably understate a fall in levels with Ga. Shallow forms may ionise in a larger cell, and are commonest in films with little Ga. We found no measured thermodynamic level or formation energy of this defect in an amorphous film, so those and their trends with composition are unchecked. r²SCAN and HSE06 make H a shallow donor in crystalline ZnO, In₂O₃ and β-Ga₂O₃, as H or muonium is observed to be, while DD-PBE0 and HISS put its (+1/−1) level 0.3 eV under β-Ga₂O₃'s conduction edge. In dense amorphous InGaZnO₄ each method makes the lowest H⁺ stabler than the lowest H⁻ up to the conduction edge, in all eight cells, and in HSE06 no neutral atom was stable at any of 58 sites, as measured carriers and muons imply. A hydroxyl beside two trapped electrons, which was searched after that check, is stabler than the cell's lowest H⁺ at the edge in one of them in DD-PBE0 and HISS, and in none in r²SCAN or HSE06. With no bar set, H⁻'s filled level there (at the 50 or so sites where it stood out from the valence band) was on average 27% shallower in HSE06 than a measured state that grows with H but may be OH's, and 3 to 6% deeper in HISS and DD-PBE0. Five of hydrogen's harmonic wavenumbers in crystalline ZnO and In₂O₃ were 5.3% from measured ones in r²SCAN (root mean square, with the stretches' anharmonicity taken out), which just misses our bar of 5%. HSE06's gap of amorphous InGaZnO₄ is 21% under measured ones, and DD-PBE0's and HISS's are 8 to 9% over."], "members": [{"member": "In:Ga:Zn = 3:1:1, cooled at 10 K/ps", "note": "Over 32 of 32 sites, with a standard error of about 0.04.", "r²SCAN": -1.1, "HSE06": -0.98, "DD-PBE0": -0.64, "HISS": -0.67, "HSE06, relaxed": -0.94}, {"member": "In:Ga:Zn = 3:2:1, cooled at 10 K/ps", "note": "Over 32 of 32 sites, with a standard error of about 0.04.", "r²SCAN": -0.96, "HSE06": -0.82, "DD-PBE0": -0.46, "HISS": -0.49, "HSE06, relaxed": -0.77}], "agreement": {"margin": 0.06, "all methods": {"on_each_member's_sign": {"agree": 2, "disagree": 0}, "on_each_pair's_order": {"agree": 1, "disagree": 0}}, "HSE06 against r²SCAN": {"on_each_member's_sign": {"agree": 2, "disagree": 0}, "on_each_pair's_order": {"agree": 1, "disagree": 0}, "mean_difference": 0.13, "mean_absolute_difference_as_percent_of_the_mean_size": 12.6, "mean_absolute_difference_in_changes_between_members_as_percent_of_their_mean_size": 14.3}, "DD-PBE0 against r²SCAN": {"on_each_member's_sign": {"agree": 2, "disagree": 0}, "on_each_pair's_order": {"agree": 1, "disagree": 0}, "mean_difference": 0.48, "mean_absolute_difference_as_percent_of_the_mean_size": 46.6, "mean_absolute_difference_in_changes_between_members_as_percent_of_their_mean_size": 28.6}, "HISS against r²SCAN": {"on_each_member's_sign": {"agree": 2, "disagree": 0}, "on_each_pair's_order": {"agree": 1, "disagree": 0}, "mean_difference": 0.45, "mean_absolute_difference_as_percent_of_the_mean_size": 43.7, "mean_absolute_difference_in_changes_between_members_as_percent_of_their_mean_size": 28.6}, "HSE06, relaxed against r²SCAN": {"on_each_member's_sign": {"agree": 2, "disagree": 0}, "on_each_pair's_order": {"agree": 1, "disagree": 0}, "mean_difference": 0.175, "mean_absolute_difference_as_percent_of_the_mean_size": 17.0, "mean_absolute_difference_in_changes_between_members_as_percent_of_their_mean_size": 21.4}}}, {"quantity": "the mean over sites of the formation energy at charge −1, in eV", "methods_and_checks": ["Plane-wave PAW DFT, in periodic amorphous cells of about 72 metal atoms that a learned potential quenched and r²SCAN relaxed. r²SCAN found the structures, and the hybrids are single points there. DD-PBE0 has 1/ε∞ of exact exchange, and HISS is a double range-separated hybrid. \"HSE06, relaxed\" is no single point, but has each structure converged again in HSE06. At each charge DFT relaxed starting structures about the site, and for a full shell that stayed there a learned potential proposed more. The lowest form at the site was taken, which needn't be the lowest in the cell. Where hops were searched, it then settled, step by step, into any lower minimum that it reaches with its electrons kept, either over less than 0.2 eV or, if that minimum is no hop away, by a way no higher than its lowest hop. Values are for the settled form unless they say otherwise. H was searched throughout one sphere, of radius 3.5 Å about an O, so its forms lie at different places. At +1 it's a hydroxyl. At −1 it was searched as H⁻ on metal, and separately as a hydroxyl beside two electrons that metals trap within 4.2 Å of the H, and a level takes the lower of those in each method unless it says otherwise. That second search mostly began by drawing two metals together as the O between them made way. It had no learned potential, hops or settling, so how fast its form arises is unknown, and charge 0 wasn't started from it. A formation energy has the Fermi level at the conduction edge, counts O from ½O₂ and H from ½H₂ at rest, and has Kumagai and Oba's correction for a charge's images. A level (q/q′) is the Fermi level at which those charges tie. Levels are counted from the same method's conduction edge in the perfect cell, with its atoms at rest, so a negative one is in the gap and a positive one in the band. A site that has no such form, as one that traps nothing, has no value. Two sites of a cell that give the same values, as where they lead to one form, count once. The methods share their sites, so they can agree on a difference that is only the sites' scatter, and the margin is only about one standard error of a difference. From each method's conduction edge, 29 levels lay on average 0.57 eV higher in r²SCAN than in the RPA with G₀W₀'s edge, and 0.40 higher in HSE06 (19 and 14% of G₀W₀'s gap). DD-PBE0's and HISS's differed from the RPA's by 2 and 5% of it (root mean squares), though their gaps are 17% wider. In a larger sample r²SCAN's offset from the RPA was about 60% greater in Ga₂O₃ than in In-rich films, and HSE06's 35% (from seven and eight levels), so both probably understate a fall in levels with Ga. Shallow forms may ionise in a larger cell, and are commonest in films with little Ga. We found no measured thermodynamic level or formation energy of this defect in an amorphous film, so those and their trends with composition are unchecked. r²SCAN and HSE06 make H a shallow donor in crystalline ZnO, In₂O₃ and β-Ga₂O₃, as H or muonium is observed to be, while DD-PBE0 and HISS put its (+1/−1) level 0.3 eV under β-Ga₂O₃'s conduction edge. In dense amorphous InGaZnO₄ each method makes the lowest H⁺ stabler than the lowest H⁻ up to the conduction edge, in all eight cells, and in HSE06 no neutral atom was stable at any of 58 sites, as measured carriers and muons imply. A hydroxyl beside two trapped electrons, which was searched after that check, is stabler than the cell's lowest H⁺ at the edge in one of them in DD-PBE0 and HISS, and in none in r²SCAN or HSE06. With no bar set, H⁻'s filled level there (at the 50 or so sites where it stood out from the valence band) was on average 27% shallower in HSE06 than a measured state that grows with H but may be OH's, and 3 to 6% deeper in HISS and DD-PBE0. Five of hydrogen's harmonic wavenumbers in crystalline ZnO and In₂O₃ were 5.3% from measured ones in r²SCAN (root mean square, with the stretches' anharmonicity taken out), which just misses our bar of 5%. HSE06's gap of amorphous InGaZnO₄ is 21% under measured ones, and DD-PBE0's and HISS's are 8 to 9% over."], "members": [{"member": "In:Ga:Zn = 3:1:1, cooled at 10 K/ps", "note": "Over 32 of 32 sites, with a standard error of about 0.06. At 18 of those 32 sites it rests on a form that is shallow in r²SCAN, with a filled level over the conduction edge or within 0.3 eV of it, and half or more of such forms ionised in a larger cell.", "r²SCAN": 1.0, "HSE06": 0.83, "DD-PBE0": 0.5, "HISS": 0.58, "HSE06, relaxed": 0.78}, {"member": "In:Ga:Zn = 3:2:1, cooled at 10 K/ps", "note": "Over 31 of 32 sites, with a standard error of about 0.07. At 15 of those 31 sites it rests on a form that is shallow in r²SCAN, with a filled level over the conduction edge or within 0.3 eV of it, and half or more of such forms ionised in a larger cell.", "r²SCAN": 0.79, "HSE06": 0.58, "DD-PBE0": 0.22, "HISS": 0.31, "HSE06, relaxed": 0.52}], "agreement": {"margin": 0.1, "all methods": {"on_each_member's_sign": {"agree": 2, "disagree": 0}, "on_each_pair's_order": {"agree": 1, "disagree": 0}}, "HSE06 against r²SCAN": {"on_each_member's_sign": {"agree": 2, "disagree": 0}, "on_each_pair's_order": {"agree": 1, "disagree": 0}, "mean_difference": -0.19, "mean_absolute_difference_as_percent_of_the_mean_size": 21.2, "mean_absolute_difference_in_changes_between_members_as_percent_of_their_mean_size": 19.0}, "DD-PBE0 against r²SCAN": {"on_each_member's_sign": {"agree": 2, "disagree": 0}, "on_each_pair's_order": {"agree": 1, "disagree": 0}, "mean_difference": -0.535, "mean_absolute_difference_as_percent_of_the_mean_size": 59.8, "mean_absolute_difference_in_changes_between_members_as_percent_of_their_mean_size": 33.3}, "HISS against r²SCAN": {"on_each_member's_sign": {"agree": 2, "disagree": 0}, "on_each_pair's_order": {"agree": 1, "disagree": 0}, "mean_difference": -0.45, "mean_absolute_difference_as_percent_of_the_mean_size": 50.3, "mean_absolute_difference_in_changes_between_members_as_percent_of_their_mean_size": 28.6}, "HSE06, relaxed against r²SCAN": {"on_each_member's_sign": {"agree": 2, "disagree": 0}, "on_each_pair's_order": {"agree": 1, "disagree": 0}, "mean_difference": -0.245, "mean_absolute_difference_as_percent_of_the_mean_size": 27.4, "mean_absolute_difference_in_changes_between_members_as_percent_of_their_mean_size": 23.8}}}, {"quantity": "the mean over sites of the highest filled Kohn–Sham level with over 8% on H, where that is near or over the valence edge, at charge −1, from the conduction edge, in eV", "methods_and_checks": ["Plane-wave PAW DFT, in periodic amorphous cells of about 72 metal atoms that a learned potential quenched and r²SCAN relaxed. r²SCAN found the structures, and the hybrids are single points there. DD-PBE0 has 1/ε∞ of exact exchange, and HISS is a double range-separated hybrid. \"HSE06, relaxed\" is no single point, but has each structure converged again in HSE06. At each charge DFT relaxed starting structures about the site, and for a full shell that stayed there a learned potential proposed more. The lowest form at the site was taken, which needn't be the lowest in the cell. Where hops were searched, it then settled, step by step, into any lower minimum that it reaches with its electrons kept, either over less than 0.2 eV or, if that minimum is no hop away, by a way no higher than its lowest hop. Values are for the settled form unless they say otherwise. H was searched throughout one sphere, of radius 3.5 Å about an O, so its forms lie at different places. At +1 it's a hydroxyl. At −1 it was searched as H⁻ on metal, and separately as a hydroxyl beside two electrons that metals trap within 4.2 Å of the H, and a level takes the lower of those in each method unless it says otherwise. That second search mostly began by drawing two metals together as the O between them made way. It had no learned potential, hops or settling, so how fast its form arises is unknown, and charge 0 wasn't started from it. A formation energy has the Fermi level at the conduction edge, counts O from ½O₂ and H from ½H₂ at rest, and has Kumagai and Oba's correction for a charge's images. A level (q/q′) is the Fermi level at which those charges tie. Levels are counted from the same method's conduction edge in the perfect cell, with its atoms at rest, so a negative one is in the gap and a positive one in the band. A site that has no such form, as one that traps nothing, has no value. Two sites of a cell that give the same values, as where they lead to one form, count once. The methods share their sites, so they can agree on a difference that is only the sites' scatter, and the margin is only about one standard error of a difference. From each method's conduction edge, 29 levels lay on average 0.57 eV higher in r²SCAN than in the RPA with G₀W₀'s edge, and 0.40 higher in HSE06 (19 and 14% of G₀W₀'s gap). DD-PBE0's and HISS's differed from the RPA's by 2 and 5% of it (root mean squares), though their gaps are 17% wider. In a larger sample r²SCAN's offset from the RPA was about 60% greater in Ga₂O₃ than in In-rich films, and HSE06's 35% (from seven and eight levels), so both probably understate a fall in levels with Ga. Shallow forms may ionise in a larger cell, and are commonest in films with little Ga. We found no measured thermodynamic level or formation energy of this defect in an amorphous film, so those and their trends with composition are unchecked. r²SCAN and HSE06 make H a shallow donor in crystalline ZnO, In₂O₃ and β-Ga₂O₃, as H or muonium is observed to be, while DD-PBE0 and HISS put its (+1/−1) level 0.3 eV under β-Ga₂O₃'s conduction edge. In dense amorphous InGaZnO₄ each method makes the lowest H⁺ stabler than the lowest H⁻ up to the conduction edge, in all eight cells, and in HSE06 no neutral atom was stable at any of 58 sites, as measured carriers and muons imply. A hydroxyl beside two trapped electrons, which was searched after that check, is stabler than the cell's lowest H⁺ at the edge in one of them in DD-PBE0 and HISS, and in none in r²SCAN or HSE06. With no bar set, H⁻'s filled level there (at the 50 or so sites where it stood out from the valence band) was on average 27% shallower in HSE06 than a measured state that grows with H but may be OH's, and 3 to 6% deeper in HISS and DD-PBE0. Five of hydrogen's harmonic wavenumbers in crystalline ZnO and In₂O₃ were 5.3% from measured ones in r²SCAN (root mean square, with the stretches' anharmonicity taken out), which just misses our bar of 5%. HSE06's gap of amorphous InGaZnO₄ is 21% under measured ones, and DD-PBE0's and HISS's are 8 to 9% over."], "members": [{"member": "In:Ga:Zn = 3:1:1, cooled at 10 K/ps", "note": "Over 27 of 32 sites, with a standard error of about 0.04. It leaves out any site whose level is buried in the valence band in one of these methods, and so may be too shallow.", "HSE06": -1.75, "DD-PBE0": -2.52, "HISS": -2.55, "HSE06, relaxed": -1.8}, {"member": "In:Ga:Zn = 3:2:1, cooled at 10 K/ps", "note": "Over 22 of 32 sites, with a standard error of about 0.04. It leaves out any site whose level is buried in the valence band in one of these methods, and so may be too shallow.", "r²SCAN": -1.06, "HSE06": -1.94, "DD-PBE0": -2.77, "HISS": -2.75, "HSE06, relaxed": -2.01}], "agreement": {"margin": 0.06, "all methods": {"on_each_member's_sign": {"agree": 2, "disagree": 0}, "on_each_pair's_order": {"agree": 1, "disagree": 0}}, "DD-PBE0 against HSE06": {"on_each_member's_sign": {"agree": 2, "disagree": 0}, "on_each_pair's_order": {"agree": 1, "disagree": 0}, "mean_difference": -0.8, "mean_absolute_difference_as_percent_of_the_mean_size": 43.4, "mean_absolute_difference_in_changes_between_members_as_percent_of_their_mean_size": 31.6}, "HISS against HSE06": {"on_each_member's_sign": {"agree": 2, "disagree": 0}, "on_each_pair's_order": {"agree": 1, "disagree": 0}, "mean_difference": -0.805, "mean_absolute_difference_as_percent_of_the_mean_size": 43.6, "mean_absolute_difference_in_changes_between_members_as_percent_of_their_mean_size": 5.3}, "HSE06, relaxed against HSE06": {"on_each_member's_sign": {"agree": 2, "disagree": 0}, "on_each_pair's_order": {"agree": 1, "disagree": 0}, "mean_difference": -0.06, "mean_absolute_difference_as_percent_of_the_mean_size": 3.3, "mean_absolute_difference_in_changes_between_members_as_percent_of_their_mean_size": 10.5}}}, {"quantity": "the mean over sites of the trapped electrons' Kohn–Sham level, where it's the highest filled one, at charge −1, from the conduction edge, in eV", "methods_and_checks": ["Plane-wave PAW DFT, in periodic amorphous cells of about 72 metal atoms that a learned potential quenched and r²SCAN relaxed. r²SCAN found the structures, and the hybrids are single points there. DD-PBE0 has 1/ε∞ of exact exchange, and HISS is a double range-separated hybrid. \"HSE06, relaxed\" is no single point, but has each structure converged again in HSE06. At each charge DFT relaxed starting structures about the site, and for a full shell that stayed there a learned potential proposed more. The lowest form at the site was taken, which needn't be the lowest in the cell. Where hops were searched, it then settled, step by step, into any lower minimum that it reaches with its electrons kept, either over less than 0.2 eV or, if that minimum is no hop away, by a way no higher than its lowest hop. Values are for the settled form unless they say otherwise. H was searched throughout one sphere, of radius 3.5 Å about an O, so its forms lie at different places. At +1 it's a hydroxyl. At −1 it was searched as H⁻ on metal, and separately as a hydroxyl beside two electrons that metals trap within 4.2 Å of the H, and a level takes the lower of those in each method unless it says otherwise. That second search mostly began by drawing two metals together as the O between them made way. It had no learned potential, hops or settling, so how fast its form arises is unknown, and charge 0 wasn't started from it. A formation energy has the Fermi level at the conduction edge, counts O from ½O₂ and H from ½H₂ at rest, and has Kumagai and Oba's correction for a charge's images. A level (q/q′) is the Fermi level at which those charges tie. Levels are counted from the same method's conduction edge in the perfect cell, with its atoms at rest, so a negative one is in the gap and a positive one in the band. A site that has no such form, as one that traps nothing, has no value. Two sites of a cell that give the same values, as where they lead to one form, count once. The methods share their sites, so they can agree on a difference that is only the sites' scatter, and the margin is only about one standard error of a difference. From each method's conduction edge, 29 levels lay on average 0.57 eV higher in r²SCAN than in the RPA with G₀W₀'s edge, and 0.40 higher in HSE06 (19 and 14% of G₀W₀'s gap). DD-PBE0's and HISS's differed from the RPA's by 2 and 5% of it (root mean squares), though their gaps are 17% wider. In a larger sample r²SCAN's offset from the RPA was about 60% greater in Ga₂O₃ than in In-rich films, and HSE06's 35% (from seven and eight levels), so both probably understate a fall in levels with Ga. Shallow forms may ionise in a larger cell, and are commonest in films with little Ga. We found no measured thermodynamic level or formation energy of this defect in an amorphous film, so those and their trends with composition are unchecked. r²SCAN and HSE06 make H a shallow donor in crystalline ZnO, In₂O₃ and β-Ga₂O₃, as H or muonium is observed to be, while DD-PBE0 and HISS put its (+1/−1) level 0.3 eV under β-Ga₂O₃'s conduction edge. In dense amorphous InGaZnO₄ each method makes the lowest H⁺ stabler than the lowest H⁻ up to the conduction edge, in all eight cells, and in HSE06 no neutral atom was stable at any of 58 sites, as measured carriers and muons imply. A hydroxyl beside two trapped electrons, which was searched after that check, is stabler than the cell's lowest H⁺ at the edge in one of them in DD-PBE0 and HISS, and in none in r²SCAN or HSE06. With no bar set, H⁻'s filled level there (at the 50 or so sites where it stood out from the valence band) was on average 27% shallower in HSE06 than a measured state that grows with H but may be OH's, and 3 to 6% deeper in HISS and DD-PBE0. Five of hydrogen's harmonic wavenumbers in crystalline ZnO and In₂O₃ were 5.3% from measured ones in r²SCAN (root mean square, with the stretches' anharmonicity taken out), which just misses our bar of 5%. HSE06's gap of amorphous InGaZnO₄ is 21% under measured ones, and DD-PBE0's and HISS's are 8 to 9% over."], "members": [{"member": "In:Ga:Zn = 3:1:1, cooled at 10 K/ps", "note": "Over 31 of 32 sites, with a standard error of about 0.07. It leaves out any site whose level is buried in the valence band in one of these methods, and so may be too shallow. At 20 of those 31 sites it rests on a form that is shallow in r²SCAN, with a filled level over the conduction edge or within 0.3 eV of it, and half or more of such forms ionised in a larger cell.", "r²SCAN": -0.14, "HSE06": -0.64, "DD-PBE0": -1.35, "HISS": -1.09, "HSE06, relaxed": -0.8}, {"member": "In:Ga:Zn = 3:2:1, cooled at 10 K/ps", "note": "Over 29 of 32 sites, with a standard error of about 0.08. It leaves out any site whose level is buried in the valence band in one of these methods, and so may be too shallow. At 17 of those 29 sites it rests on a form that is shallow in r²SCAN, with a filled level over the conduction edge or within 0.3 eV of it, and half or more of such forms ionised in a larger cell.", "r²SCAN": -0.28, "HSE06": -0.8, "DD-PBE0": -1.57, "HISS": -1.28, "HSE06, relaxed": -0.97}], "agreement": {"margin": 0.11, "all methods": {"on_each_member's_sign": {"agree": 2, "disagree": 0}, "on_each_pair's_order": {"agree": 1, "disagree": 0}}, "HSE06 against r²SCAN": {"on_each_member's_sign": {"agree": 2, "disagree": 0}, "on_each_pair's_order": {"agree": 1, "disagree": 0}, "mean_difference": -0.51, "mean_absolute_difference_as_percent_of_the_mean_size": 242.9, "mean_absolute_difference_in_changes_between_members_as_percent_of_their_mean_size": 14.3}, "DD-PBE0 against r²SCAN": {"on_each_member's_sign": {"agree": 2, "disagree": 0}, "on_each_pair's_order": {"agree": 1, "disagree": 0}, "mean_difference": -1.25, "mean_absolute_difference_as_percent_of_the_mean_size": 595.2, "mean_absolute_difference_in_changes_between_members_as_percent_of_their_mean_size": 57.1}, "HISS against r²SCAN": {"on_each_member's_sign": {"agree": 2, "disagree": 0}, "on_each_pair's_order": {"agree": 1, "disagree": 0}, "mean_difference": -0.975, "mean_absolute_difference_as_percent_of_the_mean_size": 464.3, "mean_absolute_difference_in_changes_between_members_as_percent_of_their_mean_size": 35.7}, "HSE06, relaxed against r²SCAN": {"on_each_member's_sign": {"agree": 2, "disagree": 0}, "on_each_pair's_order": {"agree": 1, "disagree": 0}, "mean_difference": -0.675, "mean_absolute_difference_as_percent_of_the_mean_size": 321.4, "mean_absolute_difference_in_changes_between_members_as_percent_of_their_mean_size": 21.4}}}, {"quantity": "the mean over sites of the level (+1/−1) from the conduction edge with H⁻ alone at −1, in eV", "methods_and_checks": ["Plane-wave PAW DFT, in periodic amorphous cells of about 72 metal atoms that a learned potential quenched and r²SCAN relaxed. r²SCAN found the structures, and the hybrids are single points there. DD-PBE0 has 1/ε∞ of exact exchange, and HISS is a double range-separated hybrid. \"HSE06, relaxed\" is no single point, but has each structure converged again in HSE06. At each charge DFT relaxed starting structures about the site, and for a full shell that stayed there a learned potential proposed more. The lowest form at the site was taken, which needn't be the lowest in the cell. Where hops were searched, it then settled, step by step, into any lower minimum that it reaches with its electrons kept, either over less than 0.2 eV or, if that minimum is no hop away, by a way no higher than its lowest hop. Values are for the settled form unless they say otherwise. H was searched throughout one sphere, of radius 3.5 Å about an O, so its forms lie at different places. At +1 it's a hydroxyl. At −1 it was searched as H⁻ on metal, and separately as a hydroxyl beside two electrons that metals trap within 4.2 Å of the H, and a level takes the lower of those in each method unless it says otherwise. That second search mostly began by drawing two metals together as the O between them made way. It had no learned potential, hops or settling, so how fast its form arises is unknown, and charge 0 wasn't started from it. A formation energy has the Fermi level at the conduction edge, counts O from ½O₂ and H from ½H₂ at rest, and has Kumagai and Oba's correction for a charge's images. A level (q/q′) is the Fermi level at which those charges tie. Levels are counted from the same method's conduction edge in the perfect cell, with its atoms at rest, so a negative one is in the gap and a positive one in the band. A site that has no such form, as one that traps nothing, has no value. Two sites of a cell that give the same values, as where they lead to one form, count once. The methods share their sites, so they can agree on a difference that is only the sites' scatter, and the margin is only about one standard error of a difference. From each method's conduction edge, 29 levels lay on average 0.57 eV higher in r²SCAN than in the RPA with G₀W₀'s edge, and 0.40 higher in HSE06 (19 and 14% of G₀W₀'s gap). DD-PBE0's and HISS's differed from the RPA's by 2 and 5% of it (root mean squares), though their gaps are 17% wider. In a larger sample r²SCAN's offset from the RPA was about 60% greater in Ga₂O₃ than in In-rich films, and HSE06's 35% (from seven and eight levels), so both probably understate a fall in levels with Ga. Shallow forms may ionise in a larger cell, and are commonest in films with little Ga. We found no measured thermodynamic level or formation energy of this defect in an amorphous film, so those and their trends with composition are unchecked. r²SCAN and HSE06 make H a shallow donor in crystalline ZnO, In₂O₃ and β-Ga₂O₃, as H or muonium is observed to be, while DD-PBE0 and HISS put its (+1/−1) level 0.3 eV under β-Ga₂O₃'s conduction edge. In dense amorphous InGaZnO₄ each method makes the lowest H⁺ stabler than the lowest H⁻ up to the conduction edge, in all eight cells, and in HSE06 no neutral atom was stable at any of 58 sites, as measured carriers and muons imply. A hydroxyl beside two trapped electrons, which was searched after that check, is stabler than the cell's lowest H⁺ at the edge in one of them in DD-PBE0 and HISS, and in none in r²SCAN or HSE06. With no bar set, H⁻'s filled level there (at the 50 or so sites where it stood out from the valence band) was on average 27% shallower in HSE06 than a measured state that grows with H but may be OH's, and 3 to 6% deeper in HISS and DD-PBE0. Five of hydrogen's harmonic wavenumbers in crystalline ZnO and In₂O₃ were 5.3% from measured ones in r²SCAN (root mean square, with the stretches' anharmonicity taken out), which just misses our bar of 5%. HSE06's gap of amorphous InGaZnO₄ is 21% under measured ones, and DD-PBE0's and HISS's are 8 to 9% over."], "members": [{"member": "In:Ga:Zn = 3:1:1, cooled at 10 K/ps", "note": "Over 30 of 32 sites, with a standard error of about 0.03.", "r²SCAN": 1.28, "HSE06": 1.15, "DD-PBE0": 0.81, "HISS": 0.8, "HSE06, relaxed": 1.11}, {"member": "In:Ga:Zn = 3:2:1, cooled at 10 K/ps", "note": "Over 31 of 32 sites, with a standard error of about 0.03.", "r²SCAN": 1.17, "HSE06": 1.02, "DD-PBE0": 0.65, "HISS": 0.65, "HSE06, relaxed": 0.98}], "agreement": {"margin": 0.04, "all methods": {"on_each_member's_sign": {"agree": 2, "disagree": 0}, "on_each_pair's_order": {"agree": 1, "disagree": 0}}, "HSE06 against r²SCAN": {"on_each_member's_sign": {"agree": 2, "disagree": 0}, "on_each_pair's_order": {"agree": 1, "disagree": 0}, "mean_difference": -0.14, "mean_absolute_difference_as_percent_of_the_mean_size": 11.4, "mean_absolute_difference_in_changes_between_members_as_percent_of_their_mean_size": 18.2}, "DD-PBE0 against r²SCAN": {"on_each_member's_sign": {"agree": 2, "disagree": 0}, "on_each_pair's_order": {"agree": 1, "disagree": 0}, "mean_difference": -0.495, "mean_absolute_difference_as_percent_of_the_mean_size": 40.4, "mean_absolute_difference_in_changes_between_members_as_percent_of_their_mean_size": 45.5}, "HISS against r²SCAN": {"on_each_member's_sign": {"agree": 2, "disagree": 0}, "on_each_pair's_order": {"agree": 1, "disagree": 0}, "mean_difference": -0.5, "mean_absolute_difference_as_percent_of_the_mean_size": 40.8, "mean_absolute_difference_in_changes_between_members_as_percent_of_their_mean_size": 36.4}, "HSE06, relaxed against r²SCAN": {"on_each_member's_sign": {"agree": 2, "disagree": 0}, "on_each_pair's_order": {"agree": 1, "disagree": 0}, "mean_difference": -0.18, "mean_absolute_difference_as_percent_of_the_mean_size": 14.7, "mean_absolute_difference_in_changes_between_members_as_percent_of_their_mean_size": 18.2}}}, {"quantity": "the mean over sites of the formation energy at charge −1 with H⁻ alone, in eV", "methods_and_checks": ["Plane-wave PAW DFT, in periodic amorphous cells of about 72 metal atoms that a learned potential quenched and r²SCAN relaxed. r²SCAN found the structures, and the hybrids are single points there. DD-PBE0 has 1/ε∞ of exact exchange, and HISS is a double range-separated hybrid. \"HSE06, relaxed\" is no single point, but has each structure converged again in HSE06. At each charge DFT relaxed starting structures about the site, and for a full shell that stayed there a learned potential proposed more. The lowest form at the site was taken, which needn't be the lowest in the cell. Where hops were searched, it then settled, step by step, into any lower minimum that it reaches with its electrons kept, either over less than 0.2 eV or, if that minimum is no hop away, by a way no higher than its lowest hop. Values are for the settled form unless they say otherwise. H was searched throughout one sphere, of radius 3.5 Å about an O, so its forms lie at different places. At +1 it's a hydroxyl. At −1 it was searched as H⁻ on metal, and separately as a hydroxyl beside two electrons that metals trap within 4.2 Å of the H, and a level takes the lower of those in each method unless it says otherwise. That second search mostly began by drawing two metals together as the O between them made way. It had no learned potential, hops or settling, so how fast its form arises is unknown, and charge 0 wasn't started from it. A formation energy has the Fermi level at the conduction edge, counts O from ½O₂ and H from ½H₂ at rest, and has Kumagai and Oba's correction for a charge's images. A level (q/q′) is the Fermi level at which those charges tie. Levels are counted from the same method's conduction edge in the perfect cell, with its atoms at rest, so a negative one is in the gap and a positive one in the band. A site that has no such form, as one that traps nothing, has no value. Two sites of a cell that give the same values, as where they lead to one form, count once. The methods share their sites, so they can agree on a difference that is only the sites' scatter, and the margin is only about one standard error of a difference. From each method's conduction edge, 29 levels lay on average 0.57 eV higher in r²SCAN than in the RPA with G₀W₀'s edge, and 0.40 higher in HSE06 (19 and 14% of G₀W₀'s gap). DD-PBE0's and HISS's differed from the RPA's by 2 and 5% of it (root mean squares), though their gaps are 17% wider. In a larger sample r²SCAN's offset from the RPA was about 60% greater in Ga₂O₃ than in In-rich films, and HSE06's 35% (from seven and eight levels), so both probably understate a fall in levels with Ga. Shallow forms may ionise in a larger cell, and are commonest in films with little Ga. We found no measured thermodynamic level or formation energy of this defect in an amorphous film, so those and their trends with composition are unchecked. r²SCAN and HSE06 make H a shallow donor in crystalline ZnO, In₂O₃ and β-Ga₂O₃, as H or muonium is observed to be, while DD-PBE0 and HISS put its (+1/−1) level 0.3 eV under β-Ga₂O₃'s conduction edge. In dense amorphous InGaZnO₄ each method makes the lowest H⁺ stabler than the lowest H⁻ up to the conduction edge, in all eight cells, and in HSE06 no neutral atom was stable at any of 58 sites, as measured carriers and muons imply. A hydroxyl beside two trapped electrons, which was searched after that check, is stabler than the cell's lowest H⁺ at the edge in one of them in DD-PBE0 and HISS, and in none in r²SCAN or HSE06. With no bar set, H⁻'s filled level there (at the 50 or so sites where it stood out from the valence band) was on average 27% shallower in HSE06 than a measured state that grows with H but may be OH's, and 3 to 6% deeper in HISS and DD-PBE0. Five of hydrogen's harmonic wavenumbers in crystalline ZnO and In₂O₃ were 5.3% from measured ones in r²SCAN (root mean square, with the stretches' anharmonicity taken out), which just misses our bar of 5%. HSE06's gap of amorphous InGaZnO₄ is 21% under measured ones, and DD-PBE0's and HISS's are 8 to 9% over."], "members": [{"member": "In:Ga:Zn = 3:1:1, cooled at 10 K/ps", "note": "Over 30 of 32 sites, with a standard error of about 0.05.", "r²SCAN": 1.47, "HSE06": 1.34, "DD-PBE0": 0.99, "HISS": 0.94, "HSE06, relaxed": 1.3}, {"member": "In:Ga:Zn = 3:2:1, cooled at 10 K/ps", "note": "Over 30 of 32 sites, with a standard error of about 0.06.", "r²SCAN": 1.39, "HSE06": 1.24, "DD-PBE0": 0.86, "HISS": 0.84, "HSE06, relaxed": 1.2}], "agreement": {"margin": 0.08, "all methods": {"on_each_member's_sign": {"agree": 2, "disagree": 0}, "on_each_pair's_order": {"agree": 0, "disagree": 0, "too_close_to_tell": 1}}, "HSE06 against r²SCAN": {"on_each_member's_sign": {"agree": 2, "disagree": 0}, "on_each_pair's_order": {"agree": 0, "disagree": 0, "too_close_to_tell": 1}, "mean_difference": -0.14, "mean_absolute_difference_as_percent_of_the_mean_size": 9.8, "mean_absolute_difference_in_changes_between_members_as_percent_of_their_mean_size": 25.0}, "DD-PBE0 against r²SCAN": {"on_each_member's_sign": {"agree": 2, "disagree": 0}, "on_each_pair's_order": {"agree": 0, "disagree": 0, "too_close_to_tell": 1}, "mean_difference": -0.505, "mean_absolute_difference_as_percent_of_the_mean_size": 35.3, "mean_absolute_difference_in_changes_between_members_as_percent_of_their_mean_size": 62.5}, "HISS against r²SCAN": {"on_each_member's_sign": {"agree": 2, "disagree": 0}, "on_each_pair's_order": {"agree": 0, "disagree": 0, "too_close_to_tell": 1}, "mean_difference": -0.54, "mean_absolute_difference_as_percent_of_the_mean_size": 37.8, "mean_absolute_difference_in_changes_between_members_as_percent_of_their_mean_size": 25.0}, "HSE06, relaxed against r²SCAN": {"on_each_member's_sign": {"agree": 2, "disagree": 0}, "on_each_pair's_order": {"agree": 0, "disagree": 0, "too_close_to_tell": 1}, "mean_difference": -0.18, "mean_absolute_difference_as_percent_of_the_mean_size": 12.6, "mean_absolute_difference_in_changes_between_members_as_percent_of_their_mean_size": 25.0}}}, {"quantity": "the mean over sites of the energy at charge −1 of the hydroxyl beside trapped electrons, over H⁻'s, in eV", "methods_and_checks": ["Plane-wave PAW DFT, in periodic amorphous cells of about 72 metal atoms that a learned potential quenched and r²SCAN relaxed. r²SCAN found the structures, and the hybrids are single points there. DD-PBE0 has 1/ε∞ of exact exchange, and HISS is a double range-separated hybrid. \"HSE06, relaxed\" is no single point, but has each structure converged again in HSE06. At each charge DFT relaxed starting structures about the site, and for a full shell that stayed there a learned potential proposed more. The lowest form at the site was taken, which needn't be the lowest in the cell. Where hops were searched, it then settled, step by step, into any lower minimum that it reaches with its electrons kept, either over less than 0.2 eV or, if that minimum is no hop away, by a way no higher than its lowest hop. Values are for the settled form unless they say otherwise. H was searched throughout one sphere, of radius 3.5 Å about an O, so its forms lie at different places. At +1 it's a hydroxyl. At −1 it was searched as H⁻ on metal, and separately as a hydroxyl beside two electrons that metals trap within 4.2 Å of the H, and a level takes the lower of those in each method unless it says otherwise. That second search mostly began by drawing two metals together as the O between them made way. It had no learned potential, hops or settling, so how fast its form arises is unknown, and charge 0 wasn't started from it. A formation energy has the Fermi level at the conduction edge, counts O from ½O₂ and H from ½H₂ at rest, and has Kumagai and Oba's correction for a charge's images. A level (q/q′) is the Fermi level at which those charges tie. Levels are counted from the same method's conduction edge in the perfect cell, with its atoms at rest, so a negative one is in the gap and a positive one in the band. A site that has no such form, as one that traps nothing, has no value. Two sites of a cell that give the same values, as where they lead to one form, count once. The methods share their sites, so they can agree on a difference that is only the sites' scatter, and the margin is only about one standard error of a difference. From each method's conduction edge, 29 levels lay on average 0.57 eV higher in r²SCAN than in the RPA with G₀W₀'s edge, and 0.40 higher in HSE06 (19 and 14% of G₀W₀'s gap). DD-PBE0's and HISS's differed from the RPA's by 2 and 5% of it (root mean squares), though their gaps are 17% wider. In a larger sample r²SCAN's offset from the RPA was about 60% greater in Ga₂O₃ than in In-rich films, and HSE06's 35% (from seven and eight levels), so both probably understate a fall in levels with Ga. Shallow forms may ionise in a larger cell, and are commonest in films with little Ga. We found no measured thermodynamic level or formation energy of this defect in an amorphous film, so those and their trends with composition are unchecked. r²SCAN and HSE06 make H a shallow donor in crystalline ZnO, In₂O₃ and β-Ga₂O₃, as H or muonium is observed to be, while DD-PBE0 and HISS put its (+1/−1) level 0.3 eV under β-Ga₂O₃'s conduction edge. In dense amorphous InGaZnO₄ each method makes the lowest H⁺ stabler than the lowest H⁻ up to the conduction edge, in all eight cells, and in HSE06 no neutral atom was stable at any of 58 sites, as measured carriers and muons imply. A hydroxyl beside two trapped electrons, which was searched after that check, is stabler than the cell's lowest H⁺ at the edge in one of them in DD-PBE0 and HISS, and in none in r²SCAN or HSE06. With no bar set, H⁻'s filled level there (at the 50 or so sites where it stood out from the valence band) was on average 27% shallower in HSE06 than a measured state that grows with H but may be OH's, and 3 to 6% deeper in HISS and DD-PBE0. Five of hydrogen's harmonic wavenumbers in crystalline ZnO and In₂O₃ were 5.3% from measured ones in r²SCAN (root mean square, with the stretches' anharmonicity taken out), which just misses our bar of 5%. HSE06's gap of amorphous InGaZnO₄ is 21% under measured ones, and DD-PBE0's and HISS's are 8 to 9% over."], "members": [{"member": "In:Ga:Zn = 3:1:1, cooled at 10 K/ps", "note": "Over 30 of 32 sites, with a standard error of about 0.07. At 19 of those 30 sites it rests on a form that is shallow in r²SCAN, with a filled level over the conduction edge or within 0.3 eV of it, and half or more of such forms ionised in a larger cell.", "r²SCAN": -0.45, "HSE06": -0.47, "DD-PBE0": -0.45, "HISS": -0.28, "HSE06, relaxed": -0.49}, {"member": "In:Ga:Zn = 3:2:1, cooled at 10 K/ps", "note": "Over 29 of 32 sites, with a standard error of about 0.08. At 16 of those 29 sites it rests on a form that is shallow in r²SCAN, with a filled level over the conduction edge or within 0.3 eV of it, and half or more of such forms ionised in a larger cell.", "r²SCAN": -0.6, "HSE06": -0.65, "DD-PBE0": -0.62, "HISS": -0.47, "HSE06, relaxed": -0.67}], "agreement": {"margin": 0.12, "all methods": {"on_each_member's_sign": {"agree": 2, "disagree": 0}, "on_each_pair's_order": {"agree": 1, "disagree": 0}}, "HSE06 against r²SCAN": {"on_each_member's_sign": {"agree": 2, "disagree": 0}, "on_each_pair's_order": {"agree": 1, "disagree": 0}, "mean_difference": -0.035, "mean_absolute_difference_as_percent_of_the_mean_size": 6.7, "mean_absolute_difference_in_changes_between_members_as_percent_of_their_mean_size": 20.0}, "DD-PBE0 against r²SCAN": {"on_each_member's_sign": {"agree": 2, "disagree": 0}, "on_each_pair's_order": {"agree": 1, "disagree": 0}, "mean_difference": -0.01, "mean_absolute_difference_as_percent_of_the_mean_size": 1.9, "mean_absolute_difference_in_changes_between_members_as_percent_of_their_mean_size": 13.3}, "HISS against r²SCAN": {"on_each_member's_sign": {"agree": 2, "disagree": 0}, "on_each_pair's_order": {"agree": 1, "disagree": 0}, "mean_difference": 0.15, "mean_absolute_difference_as_percent_of_the_mean_size": 28.6, "mean_absolute_difference_in_changes_between_members_as_percent_of_their_mean_size": 26.7}, "HSE06, relaxed against r²SCAN": {"on_each_member's_sign": {"agree": 2, "disagree": 0}, "on_each_pair's_order": {"agree": 1, "disagree": 0}, "mean_difference": -0.055, "mean_absolute_difference_as_percent_of_the_mean_size": 10.5, "mean_absolute_difference_in_changes_between_members_as_percent_of_their_mean_size": 20.0}}}, {"quantity": "the mean over sites of the barrier of the lowest hop found at charge +1 (the proton moves to another O), in eV", "methods_and_checks": ["Plane-wave PAW DFT, in periodic amorphous cells of about 72 metal atoms that a learned potential quenched and r²SCAN relaxed. r²SCAN found the structures, and the hybrids are single points there. DD-PBE0 has 1/ε∞ of exact exchange, and HISS is a double range-separated hybrid. \"HSE06, relaxed\" is no single point, but has each structure converged again in HSE06. At each charge DFT relaxed starting structures about the site, and for a full shell that stayed there a learned potential proposed more. The lowest form at the site was taken, which needn't be the lowest in the cell. Where hops were searched, it then settled, step by step, into any lower minimum that it reaches with its electrons kept, either over less than 0.2 eV or, if that minimum is no hop away, by a way no higher than its lowest hop. Values are for the settled form unless they say otherwise. H was searched throughout one sphere, of radius 3.5 Å about an O, so its forms lie at different places. At +1 it's a hydroxyl. At −1 it was searched as H⁻ on metal, and separately as a hydroxyl beside two electrons that metals trap within 4.2 Å of the H, and a level takes the lower of those in each method unless it says otherwise. That second search mostly began by drawing two metals together as the O between them made way. It had no learned potential, hops or settling, so how fast its form arises is unknown, and charge 0 wasn't started from it. A hop moves an O or H by over 1.5 Å to another site, or changes what an H is bonded to. It keeps any trapped electrons at every minimum and saddle on its way, and in r²SCAN has a barrier back of at least 0.15 eV. Its barrier is r²SCAN's highest saddle over the start, with no zero-point energy or correction for images. Where it has several, those within 0.1 eV of that one were tested too, and some lower ones, as where its prefactor is large. Its rate adds the waiting time over any of them that lengthens the wait by a quarter or more in some method. An untested one may still be the slowest. A rate is along that one way, and counts no time in any minimum but the start. A hop's end may fall further. A single hop may be undone, so these aren't the activation energies of diffusion. A hop is a site's lowest of its sort in r²SCAN, even where the defect would sooner ionise. A site has no value where none of that sort was converged, and may have none where its search suggests a lower one, so those that have one needn't be typical. Nor has it one in a method in which the hop is shallow, with a filled level at its start or a counted saddle over the conduction edge or within 0.3 eV of it. Two sites of a cell that give the same values, as where they lead to one form, count once. The methods share their sites, so they can agree on a difference that is only the sites' scatter, and the margin is only about one standard error of a difference. Against the RPA at the same structures, 36 barriers of defects with H were on average 12% lower in r²SCAN, and 7 to 8% in HSE06 and DD-PBE0, while HISS's scattered by 12%. For 24 of bare vacancies, the root mean square difference was 5% in HSE06 and DD-PBE0, 10% in r²SCAN and 14% in HISS. Converged again in cells eight times as large, in r²SCAN at the lower cutoff, 61 barriers moved by 0.10 eV (root mean square; 12% of their mean), and most where the defect rearranges the film widely. Nine more had saddles whose filled level lay over r²SCAN's conduction edge or within 0.3 eV of it, and at least four of those ionised. Even with their electrons kept at the defect, the nine fell by 25% on average (17% in HSE06 at those structures), and two by over 75%. We found no measurement of single hops in a film, or of H⁻'s, so only H⁺'s long-range diffusion was tested. For H⁺ in crystalline In₂O₃, HSE06's diffusivity at 450 °C was 6 times the measured one, within our bar of 30 times, but its activation energy was 44% (0.21 eV) too high, which misses our bar of 25%. In amorphous InGaZnO₄, HSE06's diffusivity (a geometric mean of eight cells) was off from four measured ones by a factor of 12 (from the logarithms' root mean square), within the bar of 30, being about 12 times too low at 100 °C and 19 times too high at 400. Its activation energy was 54% (0.44 eV) over the slope through those four, which misses the bar of 25%, and the other methods' were 46 to 68% over. The search was widened after the first comparison, in which HSE06 had a factor of 14 and 61%. The four are from one study, by way of a later paper's figure, of films rich in H whose ratio we took to be 1:1:1, and don't lie on one line: deuterium's slope up to 200 °C is 0.89 eV, and H's from 300 °C is 1.29. In crystalline ZnO, where we set no bar as measured slopes disagree, HSE06's diffusivity at 300 °C was about 85 times two measured ones, which traps may lower. Models of films' anneals and transistors' drift that were built on like calculations have missed their tests against measurements."], "members": [{"member": "In:Ga:Zn = 3:1:1, cooled at 10 K/ps", "note": "Over 29 of 32 sites, with a standard error of about 0.04.", "r²SCAN": 0.61, "HSE06": 0.63, "DD-PBE0": 0.64, "HISS": 0.69, "HSE06, relaxed": 0.63}, {"member": "In:Ga:Zn = 3:2:1, cooled at 10 K/ps", "note": "Over 31 of 32 sites, with a standard error of about 0.05.", "r²SCAN": 0.63, "HSE06": 0.66, "DD-PBE0": 0.67, "HISS": 0.74, "HSE06, relaxed": 0.66}], "agreement": {"margin": 0.07, "all methods": {"on_each_member's_sign": {"agree": 2, "disagree": 0}, "on_each_pair's_order": {"agree": 0, "disagree": 0, "too_close_to_tell": 1}}, "HSE06 against r²SCAN": {"on_each_member's_sign": {"agree": 2, "disagree": 0}, "on_each_pair's_order": {"agree": 0, "disagree": 0, "too_close_to_tell": 1}, "mean_difference": 0.025, "mean_absolute_difference_as_percent_of_the_mean_size": 4.0, "mean_absolute_difference_in_changes_between_members_as_percent_of_their_mean_size": null}, "DD-PBE0 against r²SCAN": {"on_each_member's_sign": {"agree": 2, "disagree": 0}, "on_each_pair's_order": {"agree": 0, "disagree": 0, "too_close_to_tell": 1}, "mean_difference": 0.035, "mean_absolute_difference_as_percent_of_the_mean_size": 5.6, "mean_absolute_difference_in_changes_between_members_as_percent_of_their_mean_size": null}, "HISS against r²SCAN": {"on_each_member's_sign": {"agree": 2, "disagree": 0}, "on_each_pair's_order": {"agree": 0, "disagree": 0, "too_close_to_tell": 1}, "mean_difference": 0.095, "mean_absolute_difference_as_percent_of_the_mean_size": 15.3, "mean_absolute_difference_in_changes_between_members_as_percent_of_their_mean_size": null}, "HSE06, relaxed against r²SCAN": {"on_each_member's_sign": {"agree": 2, "disagree": 0}, "on_each_pair's_order": {"agree": 0, "disagree": 0, "too_close_to_tell": 1}, "mean_difference": 0.025, "mean_absolute_difference_as_percent_of_the_mean_size": 4.0, "mean_absolute_difference_in_changes_between_members_as_percent_of_their_mean_size": null}}}, {"quantity": "the mean over sites of log10 of the rate per second of the lowest hop found at charge +1 (the proton moves to another O), at 400 °C", "methods_and_checks": ["Plane-wave PAW DFT, in periodic amorphous cells of about 72 metal atoms that a learned potential quenched and r²SCAN relaxed. r²SCAN found the structures, and the hybrids are single points there. DD-PBE0 has 1/ε∞ of exact exchange, and HISS is a double range-separated hybrid. \"HSE06, relaxed\" is no single point, but has each structure converged again in HSE06. At each charge DFT relaxed starting structures about the site, and for a full shell that stayed there a learned potential proposed more. The lowest form at the site was taken, which needn't be the lowest in the cell. Where hops were searched, it then settled, step by step, into any lower minimum that it reaches with its electrons kept, either over less than 0.2 eV or, if that minimum is no hop away, by a way no higher than its lowest hop. Values are for the settled form unless they say otherwise. H was searched throughout one sphere, of radius 3.5 Å about an O, so its forms lie at different places. At +1 it's a hydroxyl. At −1 it was searched as H⁻ on metal, and separately as a hydroxyl beside two electrons that metals trap within 4.2 Å of the H, and a level takes the lower of those in each method unless it says otherwise. That second search mostly began by drawing two metals together as the O between them made way. It had no learned potential, hops or settling, so how fast its form arises is unknown, and charge 0 wasn't started from it. A hop moves an O or H by over 1.5 Å to another site, or changes what an H is bonded to. It keeps any trapped electrons at every minimum and saddle on its way, and in r²SCAN has a barrier back of at least 0.15 eV. Its barrier is r²SCAN's highest saddle over the start, with no zero-point energy or correction for images. Where it has several, those within 0.1 eV of that one were tested too, and some lower ones, as where its prefactor is large. Its rate adds the waiting time over any of them that lengthens the wait by a quarter or more in some method. An untested one may still be the slowest. A rate is along that one way, and counts no time in any minimum but the start. A hop's end may fall further. A single hop may be undone, so these aren't the activation energies of diffusion. A hop is a site's lowest of its sort in r²SCAN, even where the defect would sooner ionise. A site has no value where none of that sort was converged, and may have none where its search suggests a lower one, so those that have one needn't be typical. Nor has it one in a method in which the hop is shallow, with a filled level at its start or a counted saddle over the conduction edge or within 0.3 eV of it. Rates are from harmonic transition-state theory with quantum modes and no thermal expansion, times Skodje and Truhlar's tunnelling factor for a parabolic barrier. A prefactor is one saddle's rate divided by exp(−barrier/kT), so it includes the zero-point energy, which the barrier leaves out. Every method's rate has r²SCAN's prefactor, in which any other mode within 15 cm⁻¹ of zero counts as 15. Two sites of a cell that give the same values, as where they lead to one form, count once. The methods share their sites, so they can agree on a difference that is only the sites' scatter, and the margin is only about one standard error of a difference. Against the RPA at the same structures, 36 barriers of defects with H were on average 12% lower in r²SCAN, and 7 to 8% in HSE06 and DD-PBE0, while HISS's scattered by 12%. For 24 of bare vacancies, the root mean square difference was 5% in HSE06 and DD-PBE0, 10% in r²SCAN and 14% in HISS. Converged again in cells eight times as large, in r²SCAN at the lower cutoff, 61 barriers moved by 0.10 eV (root mean square; 12% of their mean), and most where the defect rearranges the film widely. Nine more had saddles whose filled level lay over r²SCAN's conduction edge or within 0.3 eV of it, and at least four of those ionised. Even with their electrons kept at the defect, the nine fell by 25% on average (17% in HSE06 at those structures), and two by over 75%. We found no measurement of single hops in a film, or of H⁻'s, so only H⁺'s long-range diffusion was tested. For H⁺ in crystalline In₂O₃, HSE06's diffusivity at 450 °C was 6 times the measured one, within our bar of 30 times, but its activation energy was 44% (0.21 eV) too high, which misses our bar of 25%. In amorphous InGaZnO₄, HSE06's diffusivity (a geometric mean of eight cells) was off from four measured ones by a factor of 12 (from the logarithms' root mean square), within the bar of 30, being about 12 times too low at 100 °C and 19 times too high at 400. Its activation energy was 54% (0.44 eV) over the slope through those four, which misses the bar of 25%, and the other methods' were 46 to 68% over. The search was widened after the first comparison, in which HSE06 had a factor of 14 and 61%. The four are from one study, by way of a later paper's figure, of films rich in H whose ratio we took to be 1:1:1, and don't lie on one line: deuterium's slope up to 200 °C is 0.89 eV, and H's from 300 °C is 1.29. In crystalline ZnO, where we set no bar as measured slopes disagree, HSE06's diffusivity at 300 °C was about 85 times two measured ones, which traps may lower. Models of films' anneals and transistors' drift that were built on like calculations have missed their tests against measurements."], "members": [{"member": "In:Ga:Zn = 3:1:1, cooled at 10 K/ps", "note": "Over 29 of 32 sites, with a standard error of about 0.36.", "r²SCAN": 9.0, "HSE06": 8.8, "DD-PBE0": 8.8, "HISS": 8.3, "HSE06, relaxed": 8.8}, {"member": "In:Ga:Zn = 3:2:1, cooled at 10 K/ps", "note": "Over 31 of 32 sites, with a standard error of about 0.37. At 2 of the 32 sites the hop is too fast for the theory in some method, and the mean takes its formula's rate all the same, up to kT/h.", "r²SCAN": 8.9, "HSE06": 8.6, "DD-PBE0": 8.5, "HISS": 8.0, "HSE06, relaxed": 8.6}], "agreement": {"margin": 0.52, "all methods": {"on_each_member's_sign": {"agree": 2, "disagree": 0}, "on_each_pair's_order": {"agree": 0, "disagree": 0, "too_close_to_tell": 1}}, "HSE06 against r²SCAN": {"on_each_member's_sign": {"agree": 2, "disagree": 0}, "on_each_pair's_order": {"agree": 0, "disagree": 0, "too_close_to_tell": 1}, "mean_difference": -0.25, "mean_absolute_difference_as_percent_of_the_mean_size": 2.8, "mean_absolute_difference_in_changes_between_members_as_percent_of_their_mean_size": null}, "DD-PBE0 against r²SCAN": {"on_each_member's_sign": {"agree": 2, "disagree": 0}, "on_each_pair's_order": {"agree": 0, "disagree": 0, "too_close_to_tell": 1}, "mean_difference": -0.3, "mean_absolute_difference_as_percent_of_the_mean_size": 3.4, "mean_absolute_difference_in_changes_between_members_as_percent_of_their_mean_size": null}, "HISS against r²SCAN": {"on_each_member's_sign": {"agree": 2, "disagree": 0}, "on_each_pair's_order": {"agree": 0, "disagree": 0, "too_close_to_tell": 1}, "mean_difference": -0.8, "mean_absolute_difference_as_percent_of_the_mean_size": 8.9, "mean_absolute_difference_in_changes_between_members_as_percent_of_their_mean_size": null}, "HSE06, relaxed against r²SCAN": {"on_each_member's_sign": {"agree": 2, "disagree": 0}, "on_each_pair's_order": {"agree": 0, "disagree": 0, "too_close_to_tell": 1}, "mean_difference": -0.25, "mean_absolute_difference_as_percent_of_the_mean_size": 2.8, "mean_absolute_difference_in_changes_between_members_as_percent_of_their_mean_size": null}}}, {"quantity": "the mean over sites of the barrier of the lowest hop found at charge −1 (H moves among the metals), in eV", "methods_and_checks": ["Plane-wave PAW DFT, in periodic amorphous cells of about 72 metal atoms that a learned potential quenched and r²SCAN relaxed. r²SCAN found the structures, and the hybrids are single points there. DD-PBE0 has 1/ε∞ of exact exchange, and HISS is a double range-separated hybrid. \"HSE06, relaxed\" is no single point, but has each structure converged again in HSE06. At each charge DFT relaxed starting structures about the site, and for a full shell that stayed there a learned potential proposed more. The lowest form at the site was taken, which needn't be the lowest in the cell. Where hops were searched, it then settled, step by step, into any lower minimum that it reaches with its electrons kept, either over less than 0.2 eV or, if that minimum is no hop away, by a way no higher than its lowest hop. Values are for the settled form unless they say otherwise. H was searched throughout one sphere, of radius 3.5 Å about an O, so its forms lie at different places. At +1 it's a hydroxyl. At −1 it was searched as H⁻ on metal, and separately as a hydroxyl beside two electrons that metals trap within 4.2 Å of the H, and a level takes the lower of those in each method unless it says otherwise. That second search mostly began by drawing two metals together as the O between them made way. It had no learned potential, hops or settling, so how fast its form arises is unknown, and charge 0 wasn't started from it. A hop moves an O or H by over 1.5 Å to another site, or changes what an H is bonded to. It keeps any trapped electrons at every minimum and saddle on its way, and in r²SCAN has a barrier back of at least 0.15 eV. Its barrier is r²SCAN's highest saddle over the start, with no zero-point energy or correction for images. Where it has several, those within 0.1 eV of that one were tested too, and some lower ones, as where its prefactor is large. Its rate adds the waiting time over any of them that lengthens the wait by a quarter or more in some method. An untested one may still be the slowest. A rate is along that one way, and counts no time in any minimum but the start. A hop's end may fall further. A single hop may be undone, so these aren't the activation energies of diffusion. A hop is a site's lowest of its sort in r²SCAN, even where the defect would sooner ionise. A site has no value where none of that sort was converged, and may have none where its search suggests a lower one, so those that have one needn't be typical. Nor has it one in a method in which the hop is shallow, with a filled level at its start or a counted saddle over the conduction edge or within 0.3 eV of it. Two sites of a cell that give the same values, as where they lead to one form, count once. The methods share their sites, so they can agree on a difference that is only the sites' scatter, and the margin is only about one standard error of a difference. Against the RPA at the same structures, 36 barriers of defects with H were on average 12% lower in r²SCAN, and 7 to 8% in HSE06 and DD-PBE0, while HISS's scattered by 12%. For 24 of bare vacancies, the root mean square difference was 5% in HSE06 and DD-PBE0, 10% in r²SCAN and 14% in HISS. Converged again in cells eight times as large, in r²SCAN at the lower cutoff, 61 barriers moved by 0.10 eV (root mean square; 12% of their mean), and most where the defect rearranges the film widely. Nine more had saddles whose filled level lay over r²SCAN's conduction edge or within 0.3 eV of it, and at least four of those ionised. Even with their electrons kept at the defect, the nine fell by 25% on average (17% in HSE06 at those structures), and two by over 75%. We found no measurement of single hops in a film, or of H⁻'s, so only H⁺'s long-range diffusion was tested. For H⁺ in crystalline In₂O₃, HSE06's diffusivity at 450 °C was 6 times the measured one, within our bar of 30 times, but its activation energy was 44% (0.21 eV) too high, which misses our bar of 25%. In amorphous InGaZnO₄, HSE06's diffusivity (a geometric mean of eight cells) was off from four measured ones by a factor of 12 (from the logarithms' root mean square), within the bar of 30, being about 12 times too low at 100 °C and 19 times too high at 400. Its activation energy was 54% (0.44 eV) over the slope through those four, which misses the bar of 25%, and the other methods' were 46 to 68% over. The search was widened after the first comparison, in which HSE06 had a factor of 14 and 61%. The four are from one study, by way of a later paper's figure, of films rich in H whose ratio we took to be 1:1:1, and don't lie on one line: deuterium's slope up to 200 °C is 0.89 eV, and H's from 300 °C is 1.29. In crystalline ZnO, where we set no bar as measured slopes disagree, HSE06's diffusivity at 300 °C was about 85 times two measured ones, which traps may lower. Models of films' anneals and transistors' drift that were built on like calculations have missed their tests against measurements."], "members": [{"member": "In:Ga:Zn = 3:1:1, cooled at 10 K/ps", "note": "Over 26 of 32 sites, with a standard error of about 0.06. In r²SCAN the defect would probably ionise first at 8 of them.", "r²SCAN": 0.73, "HSE06": 0.76, "DD-PBE0": 0.76, "HISS": 0.84, "HSE06, relaxed": 0.76}, {"member": "In:Ga:Zn = 3:2:1, cooled at 10 K/ps", "note": "Over 28 of 32 sites, with a standard error of about 0.07. In r²SCAN the defect would probably ionise first at 7 of them.", "r²SCAN": 0.76, "HSE06": 0.78, "DD-PBE0": 0.79, "HISS": 0.84, "HSE06, relaxed": 0.78}], "agreement": {"margin": 0.1, "all methods": {"on_each_member's_sign": {"agree": 2, "disagree": 0}, "on_each_pair's_order": {"agree": 0, "disagree": 0, "too_close_to_tell": 1}}, "HSE06 against r²SCAN": {"on_each_member's_sign": {"agree": 2, "disagree": 0}, "on_each_pair's_order": {"agree": 0, "disagree": 0, "too_close_to_tell": 1}, "mean_difference": 0.025, "mean_absolute_difference_as_percent_of_the_mean_size": 3.4, "mean_absolute_difference_in_changes_between_members_as_percent_of_their_mean_size": null}, "DD-PBE0 against r²SCAN": {"on_each_member's_sign": {"agree": 2, "disagree": 0}, "on_each_pair's_order": {"agree": 0, "disagree": 0, "too_close_to_tell": 1}, "mean_difference": 0.03, "mean_absolute_difference_as_percent_of_the_mean_size": 4.0, "mean_absolute_difference_in_changes_between_members_as_percent_of_their_mean_size": null}, "HISS against r²SCAN": {"on_each_member's_sign": {"agree": 2, "disagree": 0}, "on_each_pair's_order": {"agree": 0, "disagree": 0, "too_close_to_tell": 1}, "mean_difference": 0.095, "mean_absolute_difference_as_percent_of_the_mean_size": 12.8, "mean_absolute_difference_in_changes_between_members_as_percent_of_their_mean_size": null}, "HSE06, relaxed against r²SCAN": {"on_each_member's_sign": {"agree": 2, "disagree": 0}, "on_each_pair's_order": {"agree": 0, "disagree": 0, "too_close_to_tell": 1}, "mean_difference": 0.025, "mean_absolute_difference_as_percent_of_the_mean_size": 3.4, "mean_absolute_difference_in_changes_between_members_as_percent_of_their_mean_size": null}}}, {"quantity": "the mean over sites of log10 of the rate per second of the lowest hop found at charge −1 (H moves among the metals), at 400 °C", "methods_and_checks": ["Plane-wave PAW DFT, in periodic amorphous cells of about 72 metal atoms that a learned potential quenched and r²SCAN relaxed. r²SCAN found the structures, and the hybrids are single points there. DD-PBE0 has 1/ε∞ of exact exchange, and HISS is a double range-separated hybrid. \"HSE06, relaxed\" is no single point, but has each structure converged again in HSE06. At each charge DFT relaxed starting structures about the site, and for a full shell that stayed there a learned potential proposed more. The lowest form at the site was taken, which needn't be the lowest in the cell. Where hops were searched, it then settled, step by step, into any lower minimum that it reaches with its electrons kept, either over less than 0.2 eV or, if that minimum is no hop away, by a way no higher than its lowest hop. Values are for the settled form unless they say otherwise. H was searched throughout one sphere, of radius 3.5 Å about an O, so its forms lie at different places. At +1 it's a hydroxyl. At −1 it was searched as H⁻ on metal, and separately as a hydroxyl beside two electrons that metals trap within 4.2 Å of the H, and a level takes the lower of those in each method unless it says otherwise. That second search mostly began by drawing two metals together as the O between them made way. It had no learned potential, hops or settling, so how fast its form arises is unknown, and charge 0 wasn't started from it. A hop moves an O or H by over 1.5 Å to another site, or changes what an H is bonded to. It keeps any trapped electrons at every minimum and saddle on its way, and in r²SCAN has a barrier back of at least 0.15 eV. Its barrier is r²SCAN's highest saddle over the start, with no zero-point energy or correction for images. Where it has several, those within 0.1 eV of that one were tested too, and some lower ones, as where its prefactor is large. Its rate adds the waiting time over any of them that lengthens the wait by a quarter or more in some method. An untested one may still be the slowest. A rate is along that one way, and counts no time in any minimum but the start. A hop's end may fall further. A single hop may be undone, so these aren't the activation energies of diffusion. A hop is a site's lowest of its sort in r²SCAN, even where the defect would sooner ionise. A site has no value where none of that sort was converged, and may have none where its search suggests a lower one, so those that have one needn't be typical. Nor has it one in a method in which the hop is shallow, with a filled level at its start or a counted saddle over the conduction edge or within 0.3 eV of it. Rates are from harmonic transition-state theory with quantum modes and no thermal expansion, times Skodje and Truhlar's tunnelling factor for a parabolic barrier. A prefactor is one saddle's rate divided by exp(−barrier/kT), so it includes the zero-point energy, which the barrier leaves out. Every method's rate has r²SCAN's prefactor, in which any other mode within 15 cm⁻¹ of zero counts as 15. Two sites of a cell that give the same values, as where they lead to one form, count once. The methods share their sites, so they can agree on a difference that is only the sites' scatter, and the margin is only about one standard error of a difference. Against the RPA at the same structures, 36 barriers of defects with H were on average 12% lower in r²SCAN, and 7 to 8% in HSE06 and DD-PBE0, while HISS's scattered by 12%. For 24 of bare vacancies, the root mean square difference was 5% in HSE06 and DD-PBE0, 10% in r²SCAN and 14% in HISS. Converged again in cells eight times as large, in r²SCAN at the lower cutoff, 61 barriers moved by 0.10 eV (root mean square; 12% of their mean), and most where the defect rearranges the film widely. Nine more had saddles whose filled level lay over r²SCAN's conduction edge or within 0.3 eV of it, and at least four of those ionised. Even with their electrons kept at the defect, the nine fell by 25% on average (17% in HSE06 at those structures), and two by over 75%. We found no measurement of single hops in a film, or of H⁻'s, so only H⁺'s long-range diffusion was tested. For H⁺ in crystalline In₂O₃, HSE06's diffusivity at 450 °C was 6 times the measured one, within our bar of 30 times, but its activation energy was 44% (0.21 eV) too high, which misses our bar of 25%. In amorphous InGaZnO₄, HSE06's diffusivity (a geometric mean of eight cells) was off from four measured ones by a factor of 12 (from the logarithms' root mean square), within the bar of 30, being about 12 times too low at 100 °C and 19 times too high at 400. Its activation energy was 54% (0.44 eV) over the slope through those four, which misses the bar of 25%, and the other methods' were 46 to 68% over. The search was widened after the first comparison, in which HSE06 had a factor of 14 and 61%. The four are from one study, by way of a later paper's figure, of films rich in H whose ratio we took to be 1:1:1, and don't lie on one line: deuterium's slope up to 200 °C is 0.89 eV, and H's from 300 °C is 1.29. In crystalline ZnO, where we set no bar as measured slopes disagree, HSE06's diffusivity at 300 °C was about 85 times two measured ones, which traps may lower. Models of films' anneals and transistors' drift that were built on like calculations have missed their tests against measurements."], "members": [{"member": "In:Ga:Zn = 3:1:1, cooled at 10 K/ps", "note": "Over 25 of 32 sites, with a standard error of about 0.45. In r²SCAN the defect would probably ionise first at 8 of them. At 1 of the 32 sites the hop is too fast for the theory in some method, and the mean takes its formula's rate all the same, up to kT/h.", "r²SCAN": 7.7, "HSE06": 7.5, "DD-PBE0": 7.4, "HISS": 6.8, "HSE06, relaxed": 7.4}, {"member": "In:Ga:Zn = 3:2:1, cooled at 10 K/ps", "note": "Over 28 of 32 sites, with a standard error of about 0.52. In r²SCAN the defect would probably ionise first at 7 of them.", "r²SCAN": 7.2, "HSE06": 7.1, "DD-PBE0": 7.0, "HISS": 6.6, "HSE06, relaxed": 7.1}], "agreement": {"margin": 0.73, "all methods": {"on_each_member's_sign": {"agree": 2, "disagree": 0}, "on_each_pair's_order": {"agree": 0, "disagree": 0, "too_close_to_tell": 1}}, "HSE06 against r²SCAN": {"on_each_member's_sign": {"agree": 2, "disagree": 0}, "on_each_pair's_order": {"agree": 0, "disagree": 0, "too_close_to_tell": 1}, "mean_difference": -0.15, "mean_absolute_difference_as_percent_of_the_mean_size": 2.0, "mean_absolute_difference_in_changes_between_members_as_percent_of_their_mean_size": null}, "DD-PBE0 against r²SCAN": {"on_each_member's_sign": {"agree": 2, "disagree": 0}, "on_each_pair's_order": {"agree": 0, "disagree": 0, "too_close_to_tell": 1}, "mean_difference": -0.25, "mean_absolute_difference_as_percent_of_the_mean_size": 3.4, "mean_absolute_difference_in_changes_between_members_as_percent_of_their_mean_size": null}, "HISS against r²SCAN": {"on_each_member's_sign": {"agree": 2, "disagree": 0}, "on_each_pair's_order": {"agree": 0, "disagree": 0, "too_close_to_tell": 1}, "mean_difference": -0.75, "mean_absolute_difference_as_percent_of_the_mean_size": 10.1, "mean_absolute_difference_in_changes_between_members_as_percent_of_their_mean_size": null}, "HSE06, relaxed against r²SCAN": {"on_each_member's_sign": {"agree": 2, "disagree": 0}, "on_each_pair's_order": {"agree": 0, "disagree": 0, "too_close_to_tell": 1}, "mean_difference": -0.2, "mean_absolute_difference_as_percent_of_the_mean_size": 2.7, "mean_absolute_difference_in_changes_between_members_as_percent_of_their_mean_size": null}}}, {"quantity": "the mean over sites of the barrier of the lowest hop found at charge −1 (from H on metal to a hydroxyl), in eV", "methods_and_checks": ["Plane-wave PAW DFT, in periodic amorphous cells of about 72 metal atoms that a learned potential quenched and r²SCAN relaxed. r²SCAN found the structures, and the hybrids are single points there. DD-PBE0 has 1/ε∞ of exact exchange, and HISS is a double range-separated hybrid. \"HSE06, relaxed\" is no single point, but has each structure converged again in HSE06. At each charge DFT relaxed starting structures about the site, and for a full shell that stayed there a learned potential proposed more. The lowest form at the site was taken, which needn't be the lowest in the cell. Where hops were searched, it then settled, step by step, into any lower minimum that it reaches with its electrons kept, either over less than 0.2 eV or, if that minimum is no hop away, by a way no higher than its lowest hop. Values are for the settled form unless they say otherwise. H was searched throughout one sphere, of radius 3.5 Å about an O, so its forms lie at different places. At +1 it's a hydroxyl. At −1 it was searched as H⁻ on metal, and separately as a hydroxyl beside two electrons that metals trap within 4.2 Å of the H, and a level takes the lower of those in each method unless it says otherwise. That second search mostly began by drawing two metals together as the O between them made way. It had no learned potential, hops or settling, so how fast its form arises is unknown, and charge 0 wasn't started from it. A hop moves an O or H by over 1.5 Å to another site, or changes what an H is bonded to. It keeps any trapped electrons at every minimum and saddle on its way, and in r²SCAN has a barrier back of at least 0.15 eV. Its barrier is r²SCAN's highest saddle over the start, with no zero-point energy or correction for images. Where it has several, those within 0.1 eV of that one were tested too, and some lower ones, as where its prefactor is large. Its rate adds the waiting time over any of them that lengthens the wait by a quarter or more in some method. An untested one may still be the slowest. A rate is along that one way, and counts no time in any minimum but the start. A hop's end may fall further. A single hop may be undone, so these aren't the activation energies of diffusion. A hop is a site's lowest of its sort in r²SCAN, even where the defect would sooner ionise. A site has no value where none of that sort was converged, and may have none where its search suggests a lower one, so those that have one needn't be typical. Nor has it one in a method in which the hop is shallow, with a filled level at its start or a counted saddle over the conduction edge or within 0.3 eV of it. Two sites of a cell that give the same values, as where they lead to one form, count once. The methods share their sites, so they can agree on a difference that is only the sites' scatter, and the margin is only about one standard error of a difference. Against the RPA at the same structures, 36 barriers of defects with H were on average 12% lower in r²SCAN, and 7 to 8% in HSE06 and DD-PBE0, while HISS's scattered by 12%. For 24 of bare vacancies, the root mean square difference was 5% in HSE06 and DD-PBE0, 10% in r²SCAN and 14% in HISS. Converged again in cells eight times as large, in r²SCAN at the lower cutoff, 61 barriers moved by 0.10 eV (root mean square; 12% of their mean), and most where the defect rearranges the film widely. Nine more had saddles whose filled level lay over r²SCAN's conduction edge or within 0.3 eV of it, and at least four of those ionised. Even with their electrons kept at the defect, the nine fell by 25% on average (17% in HSE06 at those structures), and two by over 75%. We found no measurement of single hops in a film, or of H⁻'s, so only H⁺'s long-range diffusion was tested. For H⁺ in crystalline In₂O₃, HSE06's diffusivity at 450 °C was 6 times the measured one, within our bar of 30 times, but its activation energy was 44% (0.21 eV) too high, which misses our bar of 25%. In amorphous InGaZnO₄, HSE06's diffusivity (a geometric mean of eight cells) was off from four measured ones by a factor of 12 (from the logarithms' root mean square), within the bar of 30, being about 12 times too low at 100 °C and 19 times too high at 400. Its activation energy was 54% (0.44 eV) over the slope through those four, which misses the bar of 25%, and the other methods' were 46 to 68% over. The search was widened after the first comparison, in which HSE06 had a factor of 14 and 61%. The four are from one study, by way of a later paper's figure, of films rich in H whose ratio we took to be 1:1:1, and don't lie on one line: deuterium's slope up to 200 °C is 0.89 eV, and H's from 300 °C is 1.29. In crystalline ZnO, where we set no bar as measured slopes disagree, HSE06's diffusivity at 300 °C was about 85 times two measured ones, which traps may lower. Models of films' anneals and transistors' drift that were built on like calculations have missed their tests against measurements."], "members": [{"member": "In:Ga:Zn = 3:1:1, cooled at 10 K/ps", "note": "Over 6 of 32 sites, with a standard error of about 0.12. In r²SCAN the hop is shallow at 4 of them, where a larger cell would probably lower its barrier.", "HSE06": 0.77, "DD-PBE0": 0.79, "HISS": 0.92, "HSE06, relaxed": 0.77}, {"member": "In:Ga:Zn = 3:2:1, cooled at 10 K/ps", "note": "Over 13 of 32 sites, with a standard error of about 0.09. In r²SCAN the defect would probably ionise first at 3 of them, and the hop is shallow at 7 of them, where a larger cell would probably lower its barrier.", "HSE06": 0.95, "DD-PBE0": 0.98, "HISS": 1.16, "HSE06, relaxed": 0.95}], "agreement": {"margin": 0.17, "all methods": {"on_each_member's_sign": {"agree": 2, "disagree": 0}, "on_each_pair's_order": {"agree": 1, "disagree": 0}}, "DD-PBE0 against HSE06": {"on_each_member's_sign": {"agree": 2, "disagree": 0}, "on_each_pair's_order": {"agree": 1, "disagree": 0}, "mean_difference": 0.025, "mean_absolute_difference_as_percent_of_the_mean_size": 2.9, "mean_absolute_difference_in_changes_between_members_as_percent_of_their_mean_size": 5.6}, "HISS against HSE06": {"on_each_member's_sign": {"agree": 2, "disagree": 0}, "on_each_pair's_order": {"agree": 1, "disagree": 0}, "mean_difference": 0.18, "mean_absolute_difference_as_percent_of_the_mean_size": 20.9, "mean_absolute_difference_in_changes_between_members_as_percent_of_their_mean_size": 33.3}, "HSE06, relaxed against HSE06": {"on_each_member's_sign": {"agree": 2, "disagree": 0}, "on_each_pair's_order": {"agree": 1, "disagree": 0}, "mean_difference": 0.0, "mean_absolute_difference_as_percent_of_the_mean_size": 0.0, "mean_absolute_difference_in_changes_between_members_as_percent_of_their_mean_size": 0.0}}}, {"quantity": "the mean over sites of log10 of the rate per second of the lowest hop found at charge −1 (from H on metal to a hydroxyl), at 400 °C", "methods_and_checks": ["Plane-wave PAW DFT, in periodic amorphous cells of about 72 metal atoms that a learned potential quenched and r²SCAN relaxed. r²SCAN found the structures, and the hybrids are single points there. DD-PBE0 has 1/ε∞ of exact exchange, and HISS is a double range-separated hybrid. \"HSE06, relaxed\" is no single point, but has each structure converged again in HSE06. At each charge DFT relaxed starting structures about the site, and for a full shell that stayed there a learned potential proposed more. The lowest form at the site was taken, which needn't be the lowest in the cell. Where hops were searched, it then settled, step by step, into any lower minimum that it reaches with its electrons kept, either over less than 0.2 eV or, if that minimum is no hop away, by a way no higher than its lowest hop. Values are for the settled form unless they say otherwise. H was searched throughout one sphere, of radius 3.5 Å about an O, so its forms lie at different places. At +1 it's a hydroxyl. At −1 it was searched as H⁻ on metal, and separately as a hydroxyl beside two electrons that metals trap within 4.2 Å of the H, and a level takes the lower of those in each method unless it says otherwise. That second search mostly began by drawing two metals together as the O between them made way. It had no learned potential, hops or settling, so how fast its form arises is unknown, and charge 0 wasn't started from it. A hop moves an O or H by over 1.5 Å to another site, or changes what an H is bonded to. It keeps any trapped electrons at every minimum and saddle on its way, and in r²SCAN has a barrier back of at least 0.15 eV. Its barrier is r²SCAN's highest saddle over the start, with no zero-point energy or correction for images. Where it has several, those within 0.1 eV of that one were tested too, and some lower ones, as where its prefactor is large. Its rate adds the waiting time over any of them that lengthens the wait by a quarter or more in some method. An untested one may still be the slowest. A rate is along that one way, and counts no time in any minimum but the start. A hop's end may fall further. A single hop may be undone, so these aren't the activation energies of diffusion. A hop is a site's lowest of its sort in r²SCAN, even where the defect would sooner ionise. A site has no value where none of that sort was converged, and may have none where its search suggests a lower one, so those that have one needn't be typical. Nor has it one in a method in which the hop is shallow, with a filled level at its start or a counted saddle over the conduction edge or within 0.3 eV of it. Rates are from harmonic transition-state theory with quantum modes and no thermal expansion, times Skodje and Truhlar's tunnelling factor for a parabolic barrier. A prefactor is one saddle's rate divided by exp(−barrier/kT), so it includes the zero-point energy, which the barrier leaves out. Every method's rate has r²SCAN's prefactor, in which any other mode within 15 cm⁻¹ of zero counts as 15. Two sites of a cell that give the same values, as where they lead to one form, count once. The methods share their sites, so they can agree on a difference that is only the sites' scatter, and the margin is only about one standard error of a difference. Against the RPA at the same structures, 36 barriers of defects with H were on average 12% lower in r²SCAN, and 7 to 8% in HSE06 and DD-PBE0, while HISS's scattered by 12%. For 24 of bare vacancies, the root mean square difference was 5% in HSE06 and DD-PBE0, 10% in r²SCAN and 14% in HISS. Converged again in cells eight times as large, in r²SCAN at the lower cutoff, 61 barriers moved by 0.10 eV (root mean square; 12% of their mean), and most where the defect rearranges the film widely. Nine more had saddles whose filled level lay over r²SCAN's conduction edge or within 0.3 eV of it, and at least four of those ionised. Even with their electrons kept at the defect, the nine fell by 25% on average (17% in HSE06 at those structures), and two by over 75%. We found no measurement of single hops in a film, or of H⁻'s, so only H⁺'s long-range diffusion was tested. For H⁺ in crystalline In₂O₃, HSE06's diffusivity at 450 °C was 6 times the measured one, within our bar of 30 times, but its activation energy was 44% (0.21 eV) too high, which misses our bar of 25%. In amorphous InGaZnO₄, HSE06's diffusivity (a geometric mean of eight cells) was off from four measured ones by a factor of 12 (from the logarithms' root mean square), within the bar of 30, being about 12 times too low at 100 °C and 19 times too high at 400. Its activation energy was 54% (0.44 eV) over the slope through those four, which misses the bar of 25%, and the other methods' were 46 to 68% over. The search was widened after the first comparison, in which HSE06 had a factor of 14 and 61%. The four are from one study, by way of a later paper's figure, of films rich in H whose ratio we took to be 1:1:1, and don't lie on one line: deuterium's slope up to 200 °C is 0.89 eV, and H's from 300 °C is 1.29. In crystalline ZnO, where we set no bar as measured slopes disagree, HSE06's diffusivity at 300 °C was about 85 times two measured ones, which traps may lower. Models of films' anneals and transistors' drift that were built on like calculations have missed their tests against measurements."], "members": [{"member": "In:Ga:Zn = 3:1:1, cooled at 10 K/ps", "note": "Over 6 of 32 sites, with a standard error of about 0.93. In r²SCAN the hop is shallow at 4 of them, where a larger cell would probably lower its barrier.", "HSE06": 8.1, "DD-PBE0": 8.0, "HISS": 7.0, "HSE06, relaxed": 8.1}, {"member": "In:Ga:Zn = 3:2:1, cooled at 10 K/ps", "note": "Over 13 of 32 sites, with a standard error of about 0.60. In r²SCAN the defect would probably ionise first at 3 of them, and the hop is shallow at 7 of them, where a larger cell would probably lower its barrier.", "HSE06": 6.7, "DD-PBE0": 6.5, "HISS": 5.1, "HSE06, relaxed": 6.7}], "agreement": {"margin": 1.31, "all methods": {"on_each_member's_sign": {"agree": 2, "disagree": 0}, "on_each_pair's_order": {"agree": 1, "disagree": 0}}, "DD-PBE0 against HSE06": {"on_each_member's_sign": {"agree": 2, "disagree": 0}, "on_each_pair's_order": {"agree": 1, "disagree": 0}, "mean_difference": -0.15, "mean_absolute_difference_as_percent_of_the_mean_size": 2.0, "mean_absolute_difference_in_changes_between_members_as_percent_of_their_mean_size": 7.1}, "HISS against HSE06": {"on_each_member's_sign": {"agree": 2, "disagree": 0}, "on_each_pair's_order": {"agree": 1, "disagree": 0}, "mean_difference": -1.35, "mean_absolute_difference_as_percent_of_the_mean_size": 18.2, "mean_absolute_difference_in_changes_between_members_as_percent_of_their_mean_size": 35.7}, "HSE06, relaxed against HSE06": {"on_each_member's_sign": {"agree": 2, "disagree": 0}, "on_each_pair's_order": {"agree": 1, "disagree": 0}, "mean_difference": 0.0, "mean_absolute_difference_as_percent_of_the_mean_size": 0.0, "mean_absolute_difference_in_changes_between_members_as_percent_of_their_mean_size": 0.0}}}]}